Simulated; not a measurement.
{"material": "C in Pd at 900 K", "family": "solutes at the grain boundaries of liners, plugs and other chip metals", "design": {"metal": "Pd", "solute": "C", "kelvin": 900}, "subject": "A solute's segregation to high-angle grain boundaries of a metal", "method": "The DFT code: r²SCAN with PAW at 420 eV and Gaussian smearing of 0.2 eV, extrapolated to none, with spin where the host is Co, and a starting spin on solutes that may keep one. One solute lies in a crystal of 96 to 128 atoms, or at one of three high-angle boundaries in a periodic bicrystal of 80 to 112. The learned potential PET-OMat (or PET-MAD, for Ti, and for O and F in Co, Mo and W) picks up to four sites at each, and DFT relaxes them. The boundaries' widths, the harmonic vibrations and the thermal expansion come from such a potential. White and Coghlan's isotherm combines the sites. Each energy is corrected, from DFT's stress, for the strain that the cell would release if the grain could swell or the boundary widen. The boundary's stiffness is the potential's.", "check_against_measurements": {"summary": "No usable free energy of one solute was found measured in any of these metals, so the checks are on others. On fourteen pairs in Cu, Ni, Al, Pt and Nb, the change between two solutes was 0.28 eV off, against 0.46 for predicting no change, and on ten in Fe it was 0.55 against 0.35, mostly since P and S were 1.1 and 0.7 eV too strong, with nearly every large change in the right direction. The measured values were about 0.6 of ours, so the error grows with the strength. Four pairs in hcp metals were checked, which is too few for a verdict. Ca and Y in Mg (−0.37 and −0.25 eV) were near the −0.32 and −0.27 that we derived from single boundaries' profiles (Mouhib 2024, whose own value from the peak is about −0.16, and Robson 2016). Co and Cr in Zr were too strong by 1.2 and 0.5 eV, against tracer diffusion's −0.07 and 0 (Corvalán Moya 2007), and the cause is unchecked. In an as-grown Ru film, which needn't be at equilibrium, one impurity that segregates in our calculation wasn't enriched at the boundaries (Wang and co-workers). Nothing checks the deepest site or the added volume, and the clean boundaries' energies, which the reports print, failed a check against hot metals, by threefold in W and Mo.", "properties": {"free energy of segregation to the boundaries": {"bar": "unchecked", "least_change_taken_as_resolved": "0.7 eV"}}, "failed": {"a clean boundary's energy": "an error in a change of 0.60 in the logarithm, against a bar of 0.30 and 0.50 for predicting no change"}}, "limits": "Three ordered boundaries stand for a polycrystal's. The sites fill independently, so solutes neither attract nor repel one another, beyond their own images 5 to 10 Å away. Whether the solute would dissolve or precipitate isn't tested. A site is set aside if the boundary rebuilds around it and stays so without the solute. In the small cell one grain can slide about 1 Å towards a solute. Such sites are kept, and their number is rough. A solute with no preference comes out near −0.05 eV, since the sites that are counted can make several monolayers. The boundaries in Ti, hcp Co and Au include twins or other boundaries of low energy, since some that are more general rebuild in the potential. r²SCAN in the DFT code gives hcp Co a fault of −75 mJ/m², against a measured 27 (Korner 1983), and magnetises Pd, which is held nonmagnetic here. The causes are unchecked. A solute with spin starts from one state in each cell, and no lower one is sought. In test cells of non-magnetic metals, of which only Cu's had a grain boundary, other starts lowered none by more than 0.13 eV, except Co in Au (0.7 eV). At the twist boundaries of Ti and hcp Co, the k-mesh lacks some of the cell's symmetry along its long axis, which the DFT code may warn of. The effect wasn't measured.", "values": [{"property": "volume that one dissolved atom adds", "value": 8.588, "unit": "Å³"}, {"property": "free energy of segregation to the boundaries", "value": -0.09, "unit": "eV"}, {"property": "segregation energy at the deepest site that was calculated", "value": -0.477, "unit": "eV"}], "free_energy_of_segregation_eV_by_kelvin": {"400": -0.175, "500": -0.159, "600": -0.142, "700": -0.124, "800": -0.107, "900": -0.09}, "report": "Pd is fcc here, with a = 3.908 Å and a bulk modulus of 184 GPa.\nIn the grain, C (interstitial, 6 neighbours at 2.01 Å and the next at 3.43) changes the volume by +8.59 Å³, or +58% of one Pd atom's. The learned potential PET-OMat relaxed that cell, and r²SCAN relaxed it further.\nThe energy to move one C from the grain to each site, without vibrations, so that a negative one attracts it. The learned potential PET-OMat picked and first relaxed these sites, and r²SCAN in the DFT code relaxed them further wherever its forces asked for that. A site's number names a place in that clean boundary, and is the same for every solute in this metal. Its count can take in other sites that are nearly alike.\n  Σ5(210) tilt, clean 0.96 J/m² at 0 K:\n    -0.48 eV, counted as 5.9 sites/nm² (interstitial, 6 neighbours at 2.02–2.07 Å and the next at 3.51)\n    -0.27 eV, counted as 11.7 sites/nm² (interstitial, 6 neighbours at 1.99–2.14 Å and the next at 3.36)\n    -0.16 eV, counted as 5.9 sites/nm² (interstitial, 5 neighbours at 1.93–2.04 Å and the next at 3.13)\n    Sites set aside, since the metal stayed rebuilt in the potential once the solute was gone: 2.\n  Σ9(221) tilt, clean 0.80 J/m² at 0 K:\n    -0.09 eV, counted as 4.4 sites/nm² (interstitial, with like sites only 2.75 Å apart, 6 neighbours at 2.00–2.03 Å and the next at 3.40)\n    -0.09 eV, counted as 4.4 sites/nm² (interstitial, with like sites only 2.75 Å apart, 5 neighbours at 1.98–2.00 Å and the next at 3.37)\n    -0.07 eV, counted as 8.7 sites/nm² (interstitial, with like sites only 2.75 Å apart, 6 neighbours at 2.01–2.05 Å and the next at 3.37)\n  Σ5(100) twist, clean 0.73 J/m² at 0 K:\n    -0.24 eV, counted as 5.2 sites/nm² (interstitial, 6 neighbours at 2.01–2.09 Å and the next at 3.50)\n    -0.16 eV, counted as 5.2 sites/nm² (interstitial, 6 neighbours at 2.00–2.11 Å and the next at 3.41)\n    -0.07 eV, counted as 13.1 sites/nm² (interstitial, with like sites only 2.76 Å apart, 6 neighbours at 2.01–2.02 Å and the next at 3.41)\n    Sites set aside, since the metal stayed rebuilt in the potential once the solute was gone: 1.\nTo the three boundaries together, at 900 K and a quarter of a monolayer, the free energy of segregation is -0.09 eV. It would be -0.26 without the vibrations and thermal expansion, which are the learned potential's, on the structures that it relaxed.", "cells": [{"cell": "clean grain", "k_mesh": [6, 6, 6], "energy_eV": -754458.8097940629, "stress_GPa": [[-0.1881, 0.0, 0.0], [0.0, -0.1881, -0.0], [0.0, -0.0, -0.1881]], "total_site_moment_bohr_magnetons": 0.0, "start_made_by": "the ideal lattice", "start_angstrom": {"symbols": ["Pd", "Pd", "Pd", "Pd", "Pd", "Pd", "Pd", "Pd", "Pd", "Pd", "Pd", "Pd", "Pd", "Pd", "Pd", "Pd", "Pd", "Pd", "Pd", "Pd", "Pd", "Pd", "Pd", "Pd", "Pd", "Pd", "Pd", "Pd", "Pd", "Pd", "Pd", "Pd", "Pd", "Pd", "Pd", "Pd", "Pd", "Pd", "Pd", "Pd", "Pd", "Pd", "Pd", "Pd", "Pd", "Pd", "Pd", "Pd", "Pd", "Pd", "Pd", "Pd", "Pd", "Pd", "Pd", "Pd", "Pd", "Pd", "Pd", "Pd", "Pd", "Pd", "Pd", "Pd", "Pd", "Pd", "Pd", "Pd", "Pd", "Pd", "Pd", "Pd", "Pd", "Pd", "Pd", "Pd", "Pd", "Pd", "Pd", "Pd", "Pd", "Pd", "Pd", "Pd", "Pd", "Pd", "Pd", "Pd", "Pd", "Pd", "Pd", "Pd", "Pd", "Pd", "Pd", "Pd", "Pd", "Pd", "Pd", "Pd", "Pd", "Pd", "Pd", "Pd", "Pd", "Pd", "Pd", "Pd"], "cell": [[11.7243, 0.0, 0.0], [0.0, 11.7243, 0.0], [0.0, 0.0, 11.7243]], "positions": [[0.0, 0.0, 0.0], [0.0, 1.95405, 1.95405], [1.95405, 0.0, 1.95405], [1.95405, 1.95405, 0.0], [0.0, 0.0, 3.9081], [0.0, 1.95405, 5.86215], [1.95405, 0.0, 5.86215], [1.95405, 1.95405, 3.9081], [0.0, 0.0, 7.8162], [0.0, 1.95405, 9.77025], [1.95405, 0.0, 9.77025], [1.95405, 1.95405, 7.8162], [0.0, 3.9081, 0.0], [0.0, 5.86215, 1.95405], [1.95405, 3.9081, 1.95405], [1.95405, 5.86215, 0.0], [0.0, 3.9081, 3.9081], [0.0, 5.86215, 5.86215], [1.95405, 3.9081, 5.86215], [1.95405, 5.86215, 3.9081], [0.0, 3.9081, 7.8162], [0.0, 5.86215, 9.77025], [1.95405, 3.9081, 9.77025], [1.95405, 5.86215, 7.8162], [0.0, 7.8162, 0.0], [0.0, 9.77025, 1.95405], [1.95405, 7.8162, 1.95405], [1.95405, 9.77025, 0.0], [0.0, 7.8162, 3.9081], [0.0, 9.77025, 5.86215], [1.95405, 7.8162, 5.86215], [1.95405, 9.77025, 3.9081], [0.0, 7.8162, 7.8162], [0.0, 9.77025, 9.77025], [1.95405, 7.8162, 9.77025], [1.95405, 9.77025, 7.8162], [3.9081, 0.0, 0.0], [3.9081, 1.95405, 1.95405], [5.86215, 0.0, 1.95405], [5.86215, 1.95405, 0.0], [3.9081, 0.0, 3.9081], [3.9081, 1.95405, 5.86215], [5.86215, 0.0, 5.86215], [5.86215, 1.95405, 3.9081], [3.9081, 0.0, 7.8162], [3.9081, 1.95405, 9.77025], [5.86215, 0.0, 9.77025], [5.86215, 1.95405, 7.8162], [3.9081, 3.9081, 0.0], [3.9081, 5.86215, 1.95405], [5.86215, 3.9081, 1.95405], [5.86215, 5.86215, 0.0], [3.9081, 3.9081, 3.9081], [3.9081, 5.86215, 5.86215], [5.86215, 3.9081, 5.86215], [5.86215, 5.86215, 3.9081], [3.9081, 3.9081, 7.8162], [3.9081, 5.86215, 9.77025], [5.86215, 3.9081, 9.77025], [5.86215, 5.86215, 7.8162], [3.9081, 7.8162, 0.0], [3.9081, 9.77025, 1.95405], [5.86215, 7.8162, 1.95405], [5.86215, 9.77025, 0.0], [3.9081, 7.8162, 3.9081], [3.9081, 9.77025, 5.86215], [5.86215, 7.8162, 5.86215], [5.86215, 9.77025, 3.9081], [3.9081, 7.8162, 7.8162], [3.9081, 9.77025, 9.77025], [5.86215, 7.8162, 9.77025], [5.86215, 9.77025, 7.8162], [7.8162, 0.0, 0.0], [7.8162, 1.95405, 1.95405], [9.77025, 0.0, 1.95405], [9.77025, 1.95405, 0.0], [7.8162, 0.0, 3.9081], [7.8162, 1.95405, 5.86215], [9.77025, 0.0, 5.86215], [9.77025, 1.95405, 3.9081], [7.8162, 0.0, 7.8162], [7.8162, 1.95405, 9.77025], [9.77025, 0.0, 9.77025], [9.77025, 1.95405, 7.8162], [7.8162, 3.9081, 0.0], [7.8162, 5.86215, 1.95405], [9.77025, 3.9081, 1.95405], [9.77025, 5.86215, 0.0], [7.8162, 3.9081, 3.9081], [7.8162, 5.86215, 5.86215], [9.77025, 3.9081, 5.86215], [9.77025, 5.86215, 3.9081], [7.8162, 3.9081, 7.8162], [7.8162, 5.86215, 9.77025], [9.77025, 3.9081, 9.77025], [9.77025, 5.86215, 7.8162], [7.8162, 7.8162, 0.0], [7.8162, 9.77025, 1.95405], [9.77025, 7.8162, 1.95405], [9.77025, 9.77025, 0.0], [7.8162, 7.8162, 3.9081], [7.8162, 9.77025, 5.86215], [9.77025, 7.8162, 5.86215], [9.77025, 9.77025, 3.9081], [7.8162, 7.8162, 7.8162], [7.8162, 9.77025, 9.77025], [9.77025, 7.8162, 9.77025], [9.77025, 9.77025, 7.8162]]}, "relaxed_by_dft_angstrom": {"symbols": ["Pd", "Pd", "Pd", "Pd", "Pd", "Pd", "Pd", "Pd", "Pd", "Pd", "Pd", "Pd", "Pd", "Pd", "Pd", "Pd", "Pd", "Pd", "Pd", "Pd", "Pd", "Pd", "Pd", "Pd", "Pd", "Pd", "Pd", "Pd", "Pd", "Pd", "Pd", "Pd", "Pd", "Pd", "Pd", "Pd", "Pd", "Pd", "Pd", "Pd", "Pd", "Pd", "Pd", "Pd", "Pd", "Pd", "Pd", "Pd", "Pd", "Pd", "Pd", "Pd", "Pd", "Pd", "Pd", "Pd", "Pd", "Pd", "Pd", "Pd", "Pd", "Pd", "Pd", "Pd", "Pd", "Pd", "Pd", "Pd", "Pd", "Pd", "Pd", "Pd", "Pd", "Pd", "Pd", "Pd", "Pd", "Pd", "Pd", "Pd", "Pd", "Pd", "Pd", "Pd", "Pd", "Pd", "Pd", "Pd", "Pd", "Pd", "Pd", "Pd", "Pd", "Pd", "Pd", "Pd", "Pd", "Pd", "Pd", "Pd", "Pd", "Pd", "Pd", "Pd", "Pd", "Pd", "Pd", "Pd"], "cell": [[11.7243, 0.0, 0.0], [0.0, 11.7243, 0.0], [0.0, 0.0, 11.7243]], "positions": [[0.0, 0.0, 0.0], [0.0, 1.95405, 1.95405], [1.95405, 0.0, 1.95405], [1.95405, 1.95405, 0.0], [0.0, 0.0, 3.9081], [0.0, 1.95405, 5.86215], [1.95405, 0.0, 5.86215], [1.95405, 1.95405, 3.9081], [0.0, 0.0, 7.8162], [0.0, 1.95405, 9.77025], [1.95405, 0.0, 9.77025], [1.95405, 1.95405, 7.8162], [0.0, 3.9081, 0.0], [0.0, 5.86215, 1.95405], [1.95405, 3.9081, 1.95405], [1.95405, 5.86215, 0.0], [0.0, 3.9081, 3.9081], [0.0, 5.86215, 5.86215], [1.95405, 3.9081, 5.86215], [1.95405, 5.86215, 3.9081], [0.0, 3.9081, 7.8162], [0.0, 5.86215, 9.77025], [1.95405, 3.9081, 9.77025], [1.95405, 5.86215, 7.8162], [0.0, 7.8162, 0.0], [0.0, 9.77025, 1.95405], [1.95405, 7.8162, 1.95405], [1.95405, 9.77025, 0.0], [0.0, 7.8162, 3.9081], [0.0, 9.77025, 5.86215], [1.95405, 7.8162, 5.86215], [1.95405, 9.77025, 3.9081], [0.0, 7.8162, 7.8162], [0.0, 9.77025, 9.77025], [1.95405, 7.8162, 9.77025], [1.95405, 9.77025, 7.8162], [3.9081, 0.0, 0.0], [3.9081, 1.95405, 1.95405], [5.86215, 0.0, 1.95405], [5.86215, 1.95405, 0.0], [3.9081, 0.0, 3.9081], [3.9081, 1.95405, 5.86215], [5.86215, 0.0, 5.86215], [5.86215, 1.95405, 3.9081], [3.9081, 0.0, 7.8162], [3.9081, 1.95405, 9.77025], [5.86215, 0.0, 9.77025], [5.86215, 1.95405, 7.8162], [3.9081, 3.9081, 0.0], [3.9081, 5.86215, 1.95405], [5.86215, 3.9081, 1.95405], [5.86215, 5.86215, 0.0], [3.9081, 3.9081, 3.9081], [3.9081, 5.86215, 5.86215], [5.86215, 3.9081, 5.86215], [5.86215, 5.86215, 3.9081], [3.9081, 3.9081, 7.8162], [3.9081, 5.86215, 9.77025], [5.86215, 3.9081, 9.77025], [5.86215, 5.86215, 7.8162], [3.9081, 7.8162, 0.0], [3.9081, 9.77025, 1.95405], [5.86215, 7.8162, 1.95405], [5.86215, 9.77025, 0.0], [3.9081, 7.8162, 3.9081], [3.9081, 9.77025, 5.86215], [5.86215, 7.8162, 5.86215], [5.86215, 9.77025, 3.9081], [3.9081, 7.8162, 7.8162], [3.9081, 9.77025, 9.77025], [5.86215, 7.8162, 9.77025], [5.86215, 9.77025, 7.8162], [7.8162, 0.0, 0.0], [7.8162, 1.95405, 1.95405], [9.77025, 0.0, 1.95405], [9.77025, 1.95405, 0.0], [7.8162, 0.0, 3.9081], [7.8162, 1.95405, 5.86215], [9.77025, 0.0, 5.86215], [9.77025, 1.95405, 3.9081], [7.8162, 0.0, 7.8162], [7.8162, 1.95405, 9.77025], [9.77025, 0.0, 9.77025], [9.77025, 1.95405, 7.8162], [7.8162, 3.9081, 0.0], [7.8162, 5.86215, 1.95405], [9.77025, 3.9081, 1.95405], [9.77025, 5.86215, 0.0], [7.8162, 3.9081, 3.9081], [7.8162, 5.86215, 5.86215], [9.77025, 3.9081, 5.86215], [9.77025, 5.86215, 3.9081], [7.8162, 3.9081, 7.8162], [7.8162, 5.86215, 9.77025], [9.77025, 3.9081, 9.77025], [9.77025, 5.86215, 7.8162], [7.8162, 7.8162, 0.0], [7.8162, 9.77025, 1.95405], [9.77025, 7.8162, 1.95405], [9.77025, 9.77025, 0.0], [7.8162, 7.8162, 3.9081], [7.8162, 9.77025, 5.86215], [9.77025, 7.8162, 5.86215], [9.77025, 9.77025, 3.9081], [7.8162, 7.8162, 7.8162], [7.8162, 9.77025, 9.77025], [9.77025, 7.8162, 9.77025], [9.77025, 9.77025, 7.8162]]}}, {"cell": "grain with one C", "site": "interstitial, 6 neighbours at 2.01 Å and the next at 3.43", "energy_from_the_grain_eV": 0.0, "k_mesh": [6, 6, 6], "energy_eV": -754710.0053599039, "stress_GPa": [[-1.1713, -0.0, -0.0], [-0.0, -1.1713, -0.0], [-0.0, -0.0, -1.1713]], "total_site_moment_bohr_magnetons": 0.0, "start_made_by": "relaxation in the learned potential PET-OMat", "start_angstrom": {"symbols": ["Pd", "Pd", "Pd", "Pd", "Pd", "Pd", "Pd", "Pd", "Pd", "Pd", "Pd", "Pd", "Pd", "Pd", "Pd", "Pd", "Pd", "Pd", "Pd", "Pd", "Pd", "Pd", "Pd", "Pd", "Pd", "Pd", "Pd", "Pd", "Pd", "Pd", "Pd", "Pd", "Pd", "Pd", "Pd", "Pd", "Pd", "Pd", "Pd", "Pd", "Pd", "Pd", "Pd", "Pd", "Pd", "Pd", "Pd", "Pd", "Pd", "Pd", "Pd", "Pd", "Pd", "Pd", "Pd", "Pd", "Pd", "Pd", "Pd", "Pd", "Pd", "Pd", "Pd", "Pd", "Pd", "Pd", "Pd", "Pd", "Pd", "Pd", "Pd", "Pd", "Pd", "Pd", "Pd", "Pd", "Pd", "Pd", "Pd", "Pd", "Pd", "Pd", "Pd", "Pd", "Pd", "Pd", "Pd", "Pd", "Pd", "Pd", "Pd", "Pd", "Pd", "Pd", "Pd", "Pd", "Pd", "Pd", "Pd", "Pd", "Pd", "Pd", "Pd", "Pd", "Pd", "Pd", "Pd", "Pd", "C"], "cell": [[11.7243, 0.0, 0.0], [0.0, 11.7243, 0.0], [0.0, 0.0, 11.7243]], "positions": [[-0.04972, 0.002831, 0.005463], [-0.024624, 1.982864, 1.985496], [1.955409, 0.002831, 2.010592], [1.955409, 2.00796, 0.005463], [-0.00955, 0.002831, 3.922985], [-0.001507, 1.959747, 5.867613], [1.955409, 0.002831, 5.867613], [1.955409, 1.96779, 3.922985], [-0.00955, 0.002831, 7.812241], [-0.024624, 1.982864, 9.74973], [1.955409, 0.002831, 9.724634], [1.955409, 1.96779, 7.812241], [-0.00955, 3.920353, 0.005463], [-0.001507, 5.864981, 1.962379], [1.955409, 3.920353, 1.970422], [1.955409, 5.864981, 0.005463], [-0.002429, 3.919371, 3.922003], [-0.002311, 5.864981, 5.867613], [1.955409, 3.918704, 5.867613], [1.955409, 5.864981, 3.921336], [-0.002429, 3.919371, 7.813223], [-0.001507, 5.864981, 9.772847], [1.955409, 3.920353, 9.764804], [1.955409, 5.864981, 7.81389], [-0.00955, 7.809609, 0.005463], [-0.024624, 9.747098, 1.985496], [1.955409, 7.809609, 1.970422], [1.955409, 9.722002, 0.005463], [-0.002429, 7.810591, 3.922003], [-0.001507, 9.770215, 5.867613], [1.955409, 7.811258, 5.867613], [1.955409, 9.762172, 3.922985], [-0.002429, 7.810591, 7.813223], [-0.024624, 9.747098, 9.74973], [1.955409, 7.809609, 9.764804], [1.955409, 9.762172, 7.812241], [3.960538, 0.002831, 0.005463], [3.935442, 1.982864, 1.985496], [5.872931, 0.002831, 1.970422], [5.872931, 1.96779, 0.005463], [3.920368, 0.002831, 3.922985], [3.912325, 1.959747, 5.867613], [5.871282, 0.002831, 5.867613], [5.871949, 1.960669, 3.922003], [3.920368, 0.002831, 7.812241], [3.935442, 1.982864, 9.74973], [5.872931, 0.002831, 9.764804], [5.871949, 1.960669, 7.813223], [3.920368, 3.920353, 0.005463], [3.912325, 5.864981, 1.962379], [5.871949, 3.919371, 1.963301], [5.871282, 5.864981, 0.005463], [3.913247, 3.919371, 3.922003], [3.913128, 5.864981, 5.867613], [5.866755, 3.914177, 5.867613], [5.866755, 5.864981, 3.916809], [3.913247, 3.919371, 7.813223], [3.912325, 5.864981, 9.772847], [5.871949, 3.919371, 9.771925], [5.866755, 5.864981, 7.818417], [3.920368, 7.809609, 0.005463], [3.935442, 9.747098, 1.985496], [5.871949, 7.810591, 1.963301], [5.872931, 9.762172, 0.005463], [3.913247, 7.810591, 3.922003], [3.912325, 9.770215, 5.867613], [5.866755, 7.815785, 5.867613], [5.871949, 9.769293, 3.922003], [3.913247, 7.810591, 7.813223], [3.935442, 9.747098, 9.74973], [5.871949, 7.810591, 9.771925], [5.871949, 9.769293, 7.813223], [7.817559, 0.002831, 0.005463], [7.817559, 1.959747, 1.962379], [9.762187, 0.002831, 1.970422], [9.762187, 1.96779, 0.005463], [7.817559, 0.002831, 3.921336], [7.817559, 1.96055, 5.867613], [9.763836, 0.002831, 5.867613], [9.763169, 1.960669, 3.922003], [7.817559, 0.002831, 7.81389], [7.817559, 1.959747, 9.772847], [9.762187, 0.002831, 9.764804], [9.763169, 1.960669, 7.813223], [7.817559, 3.918704, 0.005463], [7.817559, 5.864981, 1.963183], [9.763169, 3.919371, 1.963301], [9.763836, 5.864981, 0.005463], [7.817559, 3.914177, 3.916809], [7.817559, 5.864981, 5.867613], [9.768363, 3.914177, 5.867613], [9.768363, 5.864981, 3.916809], [7.817559, 3.914177, 7.818417], [7.817559, 5.864981, 9.772044], [9.763169, 3.919371, 9.771925], [9.768363, 5.864981, 7.818417], [7.817559, 7.811258, 0.005463], [7.817559, 9.770215, 1.962379], [9.763169, 7.810591, 1.963301], [9.762187, 9.762172, 0.005463], [7.817559, 7.815785, 3.916809], [7.817559, 9.769412, 5.867613], [9.768363, 7.815785, 5.867613], [9.763169, 9.769293, 3.922003], [7.817559, 7.815785, 7.818417], [7.817559, 9.770215, 9.772847], [9.763169, 7.810591, 9.771925], [9.763169, 9.769293, 7.813223], [1.955409, 0.002831, 0.005463]]}, "relaxed_by_dft_angstrom": {"symbols": ["Pd", "Pd", "Pd", "Pd", "Pd", "Pd", "Pd", "Pd", "Pd", "Pd", "Pd", "Pd", "Pd", "Pd", "Pd", "Pd", "Pd", "Pd", "Pd", "Pd", "Pd", "Pd", "Pd", "Pd", "Pd", "Pd", "Pd", "Pd", "Pd", "Pd", "Pd", "Pd", "Pd", "Pd", "Pd", "Pd", "Pd", "Pd", "Pd", "Pd", "Pd", "Pd", "Pd", "Pd", "Pd", "Pd", "Pd", "Pd", "Pd", "Pd", "Pd", "Pd", "Pd", "Pd", "Pd", "Pd", "Pd", "Pd", "Pd", "Pd", "Pd", "Pd", "Pd", "Pd", "Pd", "Pd", "Pd", "Pd", "Pd", "Pd", "Pd", "Pd", "Pd", "Pd", "Pd", "Pd", "Pd", "Pd", "Pd", "Pd", "Pd", "Pd", "Pd", "Pd", "Pd", "Pd", "Pd", "Pd", "Pd", "Pd", "Pd", "Pd", "Pd", "Pd", "Pd", "Pd", "Pd", "Pd", "Pd", "Pd", "Pd", "Pd", "Pd", "Pd", "Pd", "Pd", "Pd", "Pd", "C"], "cell": [[11.7243, 0.0, 0.0], [0.0, 11.7243, 0.0], [0.0, 0.0, 11.7243]], "positions": [[-0.056032, 0.002831, 0.005463], [-0.026303, 1.984543, 1.987175], [1.955409, 0.002831, 2.016904], [1.955409, 2.014272, 0.005463], [-0.012161, 0.002831, 3.92667], [-0.002187, 1.960427, 5.867613], [1.955409, 0.002831, 5.867613], [1.955409, 1.970401, 3.92667], [-0.012161, 0.002831, 7.808556], [-0.026303, 1.984543, 9.748051], [1.955409, 0.002831, 9.718322], [1.955409, 1.970401, 7.808556], [-0.012161, 3.924038, 0.005463], [-0.002187, 5.864981, 1.963059], [1.955409, 3.924038, 1.973033], [1.955409, 5.864981, 0.005463], [-0.003361, 3.920103, 3.922735], [-0.004799, 5.864981, 5.867613], [1.955409, 3.921161, 5.867613], [1.955409, 5.864981, 3.923793], [-0.003361, 3.920103, 7.812491], [-0.002187, 5.864981, 9.772167], [1.955409, 3.924038, 9.762193], [1.955409, 5.864981, 7.811433], [-0.012161, 7.805924, 0.005463], [-0.026303, 9.745419, 1.987175], [1.955409, 7.805924, 1.973033], [1.955409, 9.71569, 0.005463], [-0.003361, 7.809859, 3.922735], [-0.002187, 9.769535, 5.867613], [1.955409, 7.808801, 5.867613], [1.955409, 9.759561, 3.92667], [-0.003361, 7.809859, 7.812491], [-0.026303, 9.745419, 9.748051], [1.955409, 7.805924, 9.762193], [1.955409, 9.759561, 7.808556], [3.96685, 0.002831, 0.005463], [3.937121, 1.984543, 1.987175], [5.876616, 0.002831, 1.973033], [5.876616, 1.970401, 0.005463], [3.922979, 0.002831, 3.92667], [3.913005, 1.960427, 5.867613], [5.873739, 0.002831, 5.867613], [5.872681, 1.961601, 3.922735], [3.922979, 0.002831, 7.808556], [3.937121, 1.984543, 9.748051], [5.876616, 0.002831, 9.762193], [5.872681, 1.961601, 7.812491], [3.922979, 3.924038, 0.005463], [3.913005, 5.864981, 1.963059], [5.872681, 3.920103, 1.964233], [5.873739, 5.864981, 0.005463], [3.914179, 3.920103, 3.922735], [3.915617, 5.864981, 5.867613], [5.867407, 3.914829, 5.867613], [5.867407, 5.864981, 3.917461], [3.914179, 3.920103, 7.812491], [3.913005, 5.864981, 9.772167], [5.872681, 3.920103, 9.770993], [5.867407, 5.864981, 7.817765], [3.922979, 7.805924, 0.005463], [3.937121, 9.745419, 1.987175], [5.872681, 7.809859, 1.964233], [5.876616, 9.759561, 0.005463], [3.914179, 7.809859, 3.922735], [3.913005, 9.769535, 5.867613], [5.867407, 7.815133, 5.867613], [5.872681, 9.768361, 3.922735], [3.914179, 7.809859, 7.812491], [3.937121, 9.745419, 9.748051], [5.872681, 7.809859, 9.770993], [5.872681, 9.768361, 7.812491], [7.817559, 0.002831, 0.005463], [7.817559, 1.960427, 1.963059], [9.758502, 0.002831, 1.973033], [9.758502, 1.970401, 0.005463], [7.817559, 0.002831, 3.923793], [7.817559, 1.963039, 5.867613], [9.761379, 0.002831, 5.867613], [9.762437, 1.961601, 3.922735], [7.817559, 0.002831, 7.811433], [7.817559, 1.960427, 9.772167], [9.758502, 0.002831, 9.762193], [9.762437, 1.961601, 7.812491], [7.817559, 3.921161, 0.005463], [7.817559, 5.864981, 1.965671], [9.762437, 3.920103, 1.964233], [9.761379, 5.864981, 0.005463], [7.817559, 3.914829, 3.917461], [7.817559, 5.864981, 5.867613], [9.767711, 3.914829, 5.867613], [9.767711, 5.864981, 3.917461], [7.817559, 3.914829, 7.817765], [7.817559, 5.864981, 9.769555], [9.762437, 3.920103, 9.770993], [9.767711, 5.864981, 7.817765], [7.817559, 7.808801, 0.005463], [7.817559, 9.769535, 1.963059], [9.762437, 7.809859, 1.964233], [9.758502, 9.759561, 0.005463], [7.817559, 7.815133, 3.917461], [7.817559, 9.766923, 5.867613], [9.767711, 7.815133, 5.867613], [9.762437, 9.768361, 3.922735], [7.817559, 7.815133, 7.817765], [7.817559, 9.769535, 9.772167], [9.762437, 7.809859, 9.770993], [9.762437, 9.768361, 7.812491], [1.955409, 0.002831, 0.005463]]}}, {"cell": "clean Σ5(210) tilt boundary", "k_mesh": [4, 4, 2], "energy_eV": -614736.0621304845, "stress_GPa": [[2.4553, -0.009, 0.0613], [-0.009, 2.2455, 0.0176], [0.0613, 0.0176, -0.5007]], "total_site_moment_bohr_magnetons": 0.0, "start_made_by": "relaxation in the learned potential PET-OMat", "start_angstrom": {"symbols": ["Pd", "Pd", "Pd", "Pd", "Pd", "Pd", "Pd", "Pd", "Pd", "Pd", "Pd", "Pd", "Pd", "Pd", "Pd", "Pd", "Pd", "Pd", "Pd", "Pd", "Pd", "Pd", "Pd", "Pd", "Pd", "Pd", "Pd", "Pd", "Pd", "Pd", "Pd", "Pd", "Pd", "Pd", "Pd", "Pd", "Pd", "Pd", "Pd", "Pd", "Pd", "Pd", "Pd", "Pd", "Pd", "Pd", "Pd", "Pd", "Pd", "Pd", "Pd", "Pd", "Pd", "Pd", "Pd", "Pd", "Pd", "Pd", "Pd", "Pd", "Pd", "Pd", "Pd", "Pd", "Pd", "Pd", "Pd", "Pd", "Pd", "Pd", "Pd", "Pd", "Pd", "Pd", "Pd", "Pd", "Pd", "Pd", "Pd", "Pd", "Pd", "Pd", "Pd", "Pd", "Pd", "Pd", "Pd", "Pd"], "cell": [[7.8162, 0.0, 0.0], [0.0, 8.738777, 0.0], [-1.921483, 1.092347, 19.982565]], "positions": [[0.003328, 1.117722, 15.437052], [1.962753, 2.862383, 16.657819], [0.008077, 4.580934, 17.268816], [0.009167, 1.916829, 18.228467], [1.964155, 3.718393, 19.146506], [5.872721, 1.090583, 19.993841], [1.932519, 1.739813, 0.858611], [3.887507, 3.541377, 1.77665], [3.888597, 0.877273, 2.736301], [1.933921, 2.595823, 3.347298], [1.939297, 8.709873, 4.568064], [1.952086, 2.765202, 14.203869], [3.906492, 4.481781, 13.620165], [-0.002989, 1.815455, 12.638717], [1.949822, 3.610019, 11.7161], [1.949211, 0.979267, 10.899016], [-0.005713, 2.729103, 10.002558], [1.947464, 4.47894, 9.1061], [1.946852, 1.848188, 8.289016], [3.899663, 3.642751, 7.3664], [-0.009818, 0.976425, 6.384951], [1.944588, 2.693004, 5.801248], [1.957378, 5.48711, 15.437052], [3.916803, 7.231772, 16.657819], [1.962127, 8.950322, 17.268816], [1.963217, 6.286218, 18.228467], [3.918205, 8.087782, 19.146506], [0.010571, 5.459971, 19.993841], [3.886569, 6.109202, 0.858611], [5.841557, 7.910766, 1.77665], [5.842647, 5.246661, 2.736301], [3.887971, 6.965212, 3.347298], [3.893347, 4.340485, 4.568064], [3.906136, 7.134591, 14.203869], [5.860542, 8.85117, 13.620165], [1.951061, 6.184844, 12.638717], [3.903872, 7.979407, 11.7161], [3.903261, 5.348656, 10.899016], [1.948337, 7.098492, 10.002558], [3.901514, 8.848328, 9.1061], [3.900902, 6.217576, 8.289016], [5.853713, 8.01214, 7.3664], [1.944232, 5.345814, 6.384951], [3.898638, 7.062393, 5.801248], [3.911428, 1.117722, 15.437052], [5.870853, 2.862383, 16.657819], [3.916177, 4.580934, 17.268816], [3.917267, 1.916829, 18.228467], [5.872255, 3.718393, 19.146506], [1.964621, 1.090583, 19.993841], [5.840619, 1.739813, 0.858611], [-0.020593, 3.541377, 1.77665], [-0.019503, 0.877273, 2.736301], [5.842021, 2.595823, 3.347298], [5.847397, 8.709873, 4.568064], [5.860186, 2.765202, 14.203869], [-0.001608, 4.481781, 13.620165], [3.905111, 1.815455, 12.638717], [5.857922, 3.610019, 11.7161], [5.857311, 0.979267, 10.899016], [3.902387, 2.729103, 10.002558], [5.855564, 4.47894, 9.1061], [5.854952, 1.848188, 8.289016], [-0.008437, 3.642751, 7.3664], [3.898282, 0.976425, 6.384951], [5.852688, 2.693004, 5.801248], [5.865478, 5.48711, 15.437052], [0.008703, 7.231772, 16.657819], [5.870227, 8.950322, 17.268816], [5.871317, 6.286218, 18.228467], [0.010105, 8.087782, 19.146506], [3.918671, 5.459971, 19.993841], [-0.021531, 6.109202, 0.858611], [1.933457, 7.910766, 1.77665], [1.934547, 5.246661, 2.736301], [-0.020129, 6.965212, 3.347298], [-0.014753, 4.340485, 4.568064], [-0.001964, 7.134591, 14.203869], [1.952442, 8.85117, 13.620165], [5.859161, 6.184844, 12.638717], [-0.004228, 7.979407, 11.7161], [-0.004839, 5.348656, 10.899016], [5.856437, 7.098492, 10.002558], [-0.006586, 8.848328, 9.1061], [-0.007198, 6.217576, 8.289016], [1.945613, 8.01214, 7.3664], [5.852332, 5.345814, 6.384951], [-0.009462, 7.062393, 5.801248]]}, "relaxed_by_dft_angstrom": {"symbols": ["Pd", "Pd", "Pd", "Pd", "Pd", "Pd", "Pd", "Pd", "Pd", "Pd", "Pd", "Pd", "Pd", "Pd", "Pd", "Pd", "Pd", "Pd", "Pd", "Pd", "Pd", "Pd", "Pd", "Pd", "Pd", "Pd", "Pd", "Pd", "Pd", "Pd", "Pd", "Pd", "Pd", "Pd", "Pd", "Pd", "Pd", "Pd", "Pd", "Pd", "Pd", "Pd", "Pd", "Pd", "Pd", "Pd", "Pd", "Pd", "Pd", "Pd", "Pd", "Pd", "Pd", "Pd", "Pd", "Pd", "Pd", "Pd", "Pd", "Pd", "Pd", "Pd", "Pd", "Pd", "Pd", "Pd", "Pd", "Pd", "Pd", "Pd", "Pd", "Pd", "Pd", "Pd", "Pd", "Pd", "Pd", "Pd", "Pd", "Pd", "Pd", "Pd", "Pd", "Pd", "Pd", "Pd", "Pd", "Pd"], "cell": [[7.8162, 0.0, 0.0], [0.0, 8.738777, 0.0], [-1.921483, 1.092347, 19.982565]], "positions": [[0.003328, 1.117722, 15.437052], [1.962753, 2.862383, 16.657819], [0.008077, 4.580934, 17.268816], [0.009167, 1.916829, 18.228467], [1.964155, 3.718393, 19.146506], [5.872721, 1.090583, 19.993841], [1.932519, 1.739813, 0.858611], [3.887507, 3.541377, 1.77665], [3.888597, 0.877273, 2.736301], [1.933921, 2.595823, 3.347298], [1.939297, 8.709873, 4.568064], [1.952086, 2.765202, 14.203869], [3.906492, 4.481781, 13.620165], [-0.002989, 1.815455, 12.638717], [1.949822, 3.610019, 11.7161], [1.949211, 0.979267, 10.899016], [-0.005713, 2.729103, 10.002558], [1.947464, 4.47894, 9.1061], [1.946852, 1.848188, 8.289016], [3.899663, 3.642751, 7.3664], [-0.009818, 0.976425, 6.384951], [1.944588, 2.693004, 5.801248], [1.957378, 5.48711, 15.437052], [3.916803, 7.231772, 16.657819], [1.962127, 8.950322, 17.268816], [1.963217, 6.286218, 18.228467], [3.918205, 8.087782, 19.146506], [0.010571, 5.459971, 19.993841], [3.886569, 6.109202, 0.858611], [5.841557, 7.910766, 1.77665], [5.842647, 5.246661, 2.736301], [3.887971, 6.965212, 3.347298], [3.893347, 4.340485, 4.568064], [3.906136, 7.134591, 14.203869], [5.860542, 8.85117, 13.620165], [1.951061, 6.184844, 12.638717], [3.903872, 7.979407, 11.7161], [3.903261, 5.348656, 10.899016], [1.948337, 7.098492, 10.002558], [3.901514, 8.848328, 9.1061], [3.900902, 6.217576, 8.289016], [5.853713, 8.01214, 7.3664], [1.944232, 5.345814, 6.384951], [3.898638, 7.062393, 5.801248], [3.911428, 1.117722, 15.437052], [5.870853, 2.862383, 16.657819], [3.916177, 4.580934, 17.268816], [3.917267, 1.916829, 18.228467], [5.872255, 3.718393, 19.146506], [1.964621, 1.090583, 19.993841], [5.840619, 1.739813, 0.858611], [-0.020593, 3.541377, 1.77665], [-0.019503, 0.877273, 2.736301], [5.842021, 2.595823, 3.347298], [5.847397, 8.709873, 4.568064], [5.860186, 2.765202, 14.203869], [-0.001608, 4.481781, 13.620165], [3.905111, 1.815455, 12.638717], [5.857922, 3.610019, 11.7161], [5.857311, 0.979267, 10.899016], [3.902387, 2.729103, 10.002558], [5.855564, 4.47894, 9.1061], [5.854952, 1.848188, 8.289016], [-0.008437, 3.642751, 7.3664], [3.898282, 0.976425, 6.384951], [5.852688, 2.693004, 5.801248], [5.865478, 5.48711, 15.437052], [0.008703, 7.231772, 16.657819], [5.870227, 8.950322, 17.268816], [5.871317, 6.286218, 18.228467], [0.010105, 8.087782, 19.146506], [3.918671, 5.459971, 19.993841], [-0.021531, 6.109202, 0.858611], [1.933457, 7.910766, 1.77665], [1.934547, 5.246661, 2.736301], [-0.020129, 6.965212, 3.347298], [-0.014753, 4.340485, 4.568064], [-0.001964, 7.134591, 14.203869], [1.952442, 8.85117, 13.620165], [5.859161, 6.184844, 12.638717], [-0.004228, 7.979407, 11.7161], [-0.004839, 5.348656, 10.899016], [5.856437, 7.098492, 10.002558], [-0.006586, 8.848328, 9.1061], [-0.007198, 6.217576, 8.289016], [1.945613, 8.01214, 7.3664], [5.852332, 5.345814, 6.384951], [-0.009462, 7.062393, 5.801248]]}}, {"cell": "Σ5(210) tilt boundary with one C", "site": "interstitial, 6 neighbours at 2.02–2.07 Å and the next at 3.51", "energy_from_the_grain_eV": -0.477, "k_mesh": [4, 4, 2], "energy_eV": -614987.7481233192, "stress_GPa": [[1.583, -0.0052, 0.0578], [-0.0052, 1.3981, -0.009], [0.0578, -0.009, -1.2656]], "total_site_moment_bohr_magnetons": 0.0, "start_made_by": "relaxation in the learned potential PET-OMat", "start_angstrom": {"symbols": ["Pd", "Pd", "Pd", "Pd", "Pd", "Pd", "Pd", "Pd", "Pd", "Pd", "Pd", "Pd", "Pd", "Pd", "Pd", "Pd", "Pd", "Pd", "Pd", "Pd", "Pd", "Pd", "Pd", "Pd", "Pd", "Pd", "Pd", "Pd", "Pd", "Pd", "Pd", "Pd", "Pd", "Pd", "Pd", "Pd", "Pd", "Pd", "Pd", "Pd", "Pd", "Pd", "Pd", "Pd", "Pd", "Pd", "Pd", "Pd", "Pd", "Pd", "Pd", "Pd", "Pd", "Pd", "Pd", "Pd", "Pd", "Pd", "Pd", "Pd", "Pd", "Pd", "Pd", "Pd", "Pd", "Pd", "Pd", "Pd", "Pd", "Pd", "Pd", "Pd", "Pd", "Pd", "Pd", "Pd", "Pd", "Pd", "Pd", "Pd", "Pd", "Pd", "Pd", "Pd", "Pd", "Pd", "Pd", "Pd", "C"], "cell": [[7.8162, 0.0, 0.0], [0.0, 8.738777, 0.0], [-1.921483, 1.092347, 19.982565]], "positions": [[-0.053033, 1.090944, 15.441338], [1.961347, 2.845209, 16.703532], [-0.002587, 4.534731, 17.310035], [-0.011257, 1.877531, 18.275776], [1.963646, 3.674696, 19.186347], [5.872557, 1.034495, 20.026124], [1.935736, 1.696868, 0.88813], [3.887129, 3.505439, 1.808027], [3.888044, 0.839842, 2.749403], [1.93151, 2.559532, 3.366548], [1.939178, 8.710441, 4.573252], [1.951969, 2.835216, 14.178078], [3.918304, 4.520538, 13.578779], [-0.020112, 1.861394, 12.607836], [1.950362, 3.648328, 11.691284], [1.950365, 1.012856, 10.913628], [-0.002434, 2.769559, 9.989044], [1.948696, 4.523771, 9.086543], [1.947909, 1.886598, 8.290624], [3.899809, 3.688927, 7.364146], [-0.009305, 1.021764, 6.383325], [1.944133, 2.735677, 5.811217], [1.957088, 5.472645, 15.441488], [3.956007, 7.144299, 16.669185], [1.959732, 8.879704, 17.189712], [1.961681, 6.241049, 18.234141], [3.903362, 8.039484, 19.153422], [0.014488, 5.417099, 20.021971], [3.885993, 6.063552, 0.875433], [5.835157, 7.866485, 1.785846], [5.841509, 5.211023, 2.753641], [3.887075, 6.929345, 3.358751], [3.893857, 4.339396, 4.577389], [3.944865, 7.129503, 14.211314], [5.861, 8.881039, 13.581799], [1.952107, 6.224605, 12.64696], [3.890965, 8.015423, 11.724948], [3.899861, 5.390153, 10.881348], [1.949725, 7.137013, 10.000467], [3.897776, 8.886722, 9.109325], [3.899562, 6.260889, 8.282138], [5.854363, 8.057464, 7.369654], [1.944397, 5.394219, 6.366567], [3.899178, 7.111481, 5.804832], [3.967552, 1.092799, 15.44211], [5.869405, 2.820653, 16.67915], [3.925275, 4.535293, 17.310733], [3.935013, 1.876983, 18.275606], [5.871882, 3.672732, 19.182733], [1.963976, 1.040033, 19.991921], [5.837064, 1.696639, 0.887967], [-0.021259, 3.503679, 1.800699], [-0.019944, 0.838523, 2.747862], [5.842977, 2.559242, 3.366849], [5.847294, 8.710838, 4.573467], [5.861227, 2.807045, 14.198649], [-0.012494, 4.521011, 13.578033], [3.923706, 1.86168, 12.608541], [5.859131, 3.648783, 11.694772], [5.858499, 1.005664, 10.880529], [3.901525, 2.769354, 9.989393], [5.856574, 4.523237, 9.091878], [5.856124, 1.887101, 8.289122], [-0.007547, 3.689083, 7.363931], [3.898461, 1.021857, 6.383395], [5.852433, 2.737007, 5.812106], [5.865351, 5.425195, 15.441964], [-0.0341, 7.143369, 16.668139], [5.86897, 8.89633, 17.310463], [5.870516, 6.240569, 18.277345], [0.023837, 8.039245, 19.152922], [3.91419, 5.41714, 20.021704], [-0.021549, 6.065392, 0.881765], [1.938155, 7.866257, 1.785782], [1.934495, 5.211052, 2.75447], [-0.021017, 6.932064, 3.356815], [-0.015505, 4.340791, 4.574915], [-0.039851, 7.13004, 14.210441], [1.953582, 8.864815, 13.704454], [5.859788, 6.227506, 12.60461], [0.011087, 8.015252, 11.724812], [0.000682, 5.390104, 10.881403], [5.857694, 7.137359, 9.991706], [-0.000924, 8.88653, 9.109294], [-0.003952, 6.260797, 8.282205], [1.94574, 8.056342, 7.367806], [5.852654, 5.394096, 6.372722], [-0.010904, 7.111249, 5.803681], [1.957534, 1.19807, 15.443222]]}, "relaxed_by_dft_angstrom": {"symbols": ["Pd", "Pd", "Pd", "Pd", "Pd", "Pd", "Pd", "Pd", "Pd", "Pd", "Pd", "Pd", "Pd", "Pd", "Pd", "Pd", "Pd", "Pd", "Pd", "Pd", "Pd", "Pd", "Pd", "Pd", "Pd", "Pd", "Pd", "Pd", "Pd", "Pd", "Pd", "Pd", "Pd", "Pd", "Pd", "Pd", "Pd", "Pd", "Pd", "Pd", "Pd", "Pd", "Pd", "Pd", "Pd", "Pd", "Pd", "Pd", "Pd", "Pd", "Pd", "Pd", "Pd", "Pd", "Pd", "Pd", "Pd", "Pd", "Pd", "Pd", "Pd", "Pd", "Pd", "Pd", "Pd", "Pd", "Pd", "Pd", "Pd", "Pd", "Pd", "Pd", "Pd", "Pd", "Pd", "Pd", "Pd", "Pd", "Pd", "Pd", "Pd", "Pd", "Pd", "Pd", "Pd", "Pd", "Pd", "Pd", "C"], "cell": [[7.8162, 0.0, 0.0], [0.0, 8.738777, 0.0], [-1.921483, 1.092347, 19.982565]], "positions": [[-0.061401, 1.083125, 15.439892], [1.962168, 2.861982, 16.70387], [-0.007062, 4.539629, 17.316128], [-0.009007, 1.877182, 18.279085], [1.963615, 3.675309, 19.192635], [5.871945, 1.034076, 20.0342], [1.935813, 1.69346, 0.888125], [3.887457, 3.503677, 1.813821], [3.888515, 0.836265, 2.759186], [1.931664, 2.552566, 3.365571], [1.939835, 8.709132, 4.572059], [1.951365, 2.846563, 14.168235], [3.922403, 4.518519, 13.57865], [-0.019707, 1.853017, 12.602483], [1.949965, 3.641852, 11.678519], [1.949833, 1.00002, 10.906269], [-0.002398, 2.767587, 9.988149], [1.94799, 4.532318, 9.07649], [1.948188, 1.895149, 8.290722], [3.899978, 3.69594, 7.366014], [-0.008592, 1.027533, 6.368205], [1.946283, 2.742755, 5.813873], [1.956416, 5.473039, 15.442399], [3.950586, 7.152615, 16.67135], [1.959951, 8.893715, 17.210751], [1.962173, 6.240731, 18.239432], [3.903911, 8.03768, 19.161723], [0.013875, 5.416235, 20.027776], [3.885804, 6.058816, 0.879974], [5.83523, 7.864001, 1.792795], [5.842349, 5.20641, 2.766293], [3.887365, 6.924074, 3.361045], [3.895706, 4.336581, 4.576923], [3.940089, 7.130234, 14.205027], [5.860089, 8.874837, 13.569449], [1.951146, 6.215991, 12.6432], [3.890158, 8.00435, 11.713579], [3.899292, 5.381317, 10.880354], [1.949022, 7.1322, 9.996459], [3.89698, 8.893987, 9.101179], [3.899344, 6.268166, 8.282146], [5.854616, 8.065747, 7.370815], [1.944638, 5.399486, 6.350847], [3.901007, 7.117783, 5.809794], [3.974612, 1.083411, 15.440606], [5.869156, 2.821609, 16.678977], [3.929385, 4.540359, 17.316189], [3.933386, 1.877044, 18.279743], [5.871626, 3.674191, 19.184563], [1.963806, 1.035097, 20.004072], [5.836332, 1.693662, 0.888164], [-0.02113, 3.499548, 1.804402], [-0.019261, 0.833818, 2.75554], [5.843646, 2.551951, 3.366754], [5.848725, 8.710296, 4.573299], [5.860454, 2.802847, 14.193852], [-0.018041, 4.519262, 13.578218], [3.921985, 1.85319, 12.602828], [5.858147, 3.640921, 11.687433], [5.857685, 0.995139, 10.875376], [3.900354, 2.767696, 9.988261], [5.856629, 4.531001, 9.085153], [5.855913, 1.896018, 8.290988], [-0.006726, 3.695276, 7.365004], [3.899371, 1.027049, 6.368078], [5.853398, 2.744179, 5.816733], [5.864747, 5.423396, 15.44267], [-0.027299, 7.151391, 16.671049], [5.869421, 8.897118, 17.328594], [5.87039, 6.244778, 18.279234], [0.022347, 8.037667, 19.161631], [3.914065, 5.416318, 20.027466], [-0.022146, 6.062561, 0.887815], [1.938908, 7.863563, 1.792626], [1.934966, 5.2062, 2.767401], [-0.02055, 6.925747, 3.359569], [-0.015213, 4.335277, 4.574303], [-0.036262, 7.131614, 14.204672], [1.953627, 8.870553, 13.691263], [5.859237, 6.221938, 12.601645], [0.010248, 8.004561, 11.713385], [-6.6e-05, 5.381384, 10.880391], [5.857052, 7.134339, 9.987807], [-0.000448, 8.89426, 9.100988], [-0.003695, 6.268217, 8.281774], [1.946577, 8.064601, 7.368094], [5.853926, 5.398868, 6.35863], [-0.009435, 7.118852, 5.80877], [1.956616, 1.213332, 15.445932]]}}, {"cell": "Σ5(210) tilt boundary with one C", "site": "interstitial, 6 neighbours at 1.99–2.14 Å and the next at 3.36", "energy_from_the_grain_eV": -0.265, "k_mesh": [4, 4, 2], "energy_eV": -614987.5346094678, "stress_GPa": [[1.4242, -0.0061, 0.0571], [-0.0061, 0.9742, -0.0621], [0.0571, -0.0621, -1.3155]], "total_site_moment_bohr_magnetons": 0.0, "start_made_by": "relaxation in the learned potential PET-OMat", "start_angstrom": {"symbols": ["Pd", "Pd", "Pd", "Pd", "Pd", "Pd", "Pd", "Pd", "Pd", "Pd", "Pd", "Pd", "Pd", "Pd", "Pd", "Pd", "Pd", "Pd", "Pd", "Pd", "Pd", "Pd", "Pd", "Pd", "Pd", "Pd", "Pd", "Pd", "Pd", "Pd", "Pd", "Pd", "Pd", "Pd", "Pd", "Pd", "Pd", "Pd", "Pd", "Pd", "Pd", "Pd", "Pd", "Pd", "Pd", "Pd", "Pd", "Pd", "Pd", "Pd", "Pd", "Pd", "Pd", "Pd", "Pd", "Pd", "Pd", "Pd", "Pd", "Pd", "Pd", "Pd", "Pd", "Pd", "Pd", "Pd", "Pd", "Pd", "Pd", "Pd", "Pd", "Pd", "Pd", "Pd", "Pd", "Pd", "Pd", "Pd", "Pd", "Pd", "Pd", "Pd", "Pd", "Pd", "Pd", "Pd", "Pd", "Pd", "C"], "cell": [[7.8162, 0.0, 0.0], [0.0, 8.738777, 0.0], [-1.921483, 1.092347, 19.982565]], "positions": [[0.003543, 1.12561, 15.452816], [1.963776, 2.9176, 16.660135], [0.008522, 4.636536, 17.266421], [0.011653, 1.978648, 18.229519], [1.966504, 3.779986, 19.139949], [5.874936, 1.1575, 19.981714], [1.937437, 1.810751, 0.852248], [3.890028, 3.614831, 1.773048], [3.890553, 0.953799, 2.723184], [1.936698, 2.665397, 3.340135], [1.932076, 8.754884, 4.550434], [1.950761, 2.705423, 14.217605], [3.905584, 4.420625, 13.644269], [-0.004139, 1.752797, 12.663649], [1.952499, 3.555985, 11.744095], [1.954666, 0.924519, 10.928833], [-0.005762, 2.66858, 10.045745], [1.922061, 4.426304, 9.155139], [1.943398, 1.803881, 8.323406], [3.899332, 3.534033, 7.400158], [-0.008489, 0.920238, 6.444435], [1.888452, 2.611841, 5.800054], [1.956553, 5.4912, 15.440331], [3.918367, 7.286526, 16.649073], [1.962939, 9.005805, 17.27265], [1.964683, 6.340578, 18.211835], [3.92285, 8.148468, 19.130365], [0.011827, 5.52199, 19.981584], [3.888797, 6.166392, 0.818302], [5.853243, 7.979744, 1.753321], [5.844099, 5.315548, 2.719386], [3.890112, 7.046164, 3.271701], [3.894419, 4.361015, 4.574231], [3.905185, 7.070752, 14.205571], [5.858944, 8.790055, 13.65756], [1.952593, 6.130817, 12.643379], [3.903898, 7.927453, 11.730422], [3.903024, 5.299128, 10.909331], [1.954184, 7.049777, 10.010959], [3.901323, 8.80133, 9.120952], [3.899852, 6.162903, 8.281643], [5.865855, 7.995032, 7.38238], [1.892836, 5.297972, 6.387831], [3.897384, 7.130265, 5.745174], [3.91053, 1.126876, 15.455449], [5.87278, 2.91667, 16.664126], [3.918024, 4.636551, 17.265013], [3.917672, 1.978945, 18.229262], [5.874107, 3.782178, 19.14442], [1.967082, 1.153356, 19.988661], [5.840347, 1.810576, 0.852517], [-0.018722, 3.61214, 1.769019], [-0.01733, 0.945903, 2.714998], [5.84426, 2.664956, 3.340818], [5.856601, 8.755057, 4.550631], [5.859615, 2.706846, 14.220162], [-0.001946, 4.420842, 13.640865], [3.905331, 1.751648, 12.666797], [5.854853, 3.555894, 11.744781], [5.851422, 0.924713, 10.928556], [3.902122, 2.681577, 10.036484], [5.879827, 4.426771, 9.155144], [5.857804, 1.803818, 8.323487], [-0.00909, 3.580494, 7.406925], [3.896831, 0.963598, 6.405741], [5.907652, 2.608781, 5.800288], [5.865298, 5.49031, 15.439914], [0.01014, 7.286392, 16.649295], [5.871393, 9.00577, 17.269571], [5.872712, 6.342951, 18.216184], [0.009636, 8.148301, 19.130727], [3.922143, 5.522212, 19.981129], [-0.019107, 6.172608, 0.838393], [1.925925, 7.979811, 1.753534], [1.936754, 5.31577, 2.718925], [-0.018298, 7.025406, 3.328443], [-0.013713, 4.344383, 4.554256], [-0.003344, 7.069617, 14.205715], [1.952581, 8.789219, 13.654963], [5.856327, 6.13084, 12.643336], [-0.0046, 7.930597, 11.737728], [-0.005257, 5.306764, 10.923558], [5.85033, 7.05031, 10.010941], [-0.006711, 8.795182, 9.151033], [-0.008039, 6.180658, 8.292473], [1.932662, 7.994875, 7.383069], [5.903521, 5.296985, 6.387889], [-0.009906, 7.071258, 5.782426], [3.89875, 5.253098, 6.389031]]}, "relaxed_by_dft_angstrom": {"symbols": ["Pd", "Pd", "Pd", "Pd", "Pd", "Pd", "Pd", "Pd", "Pd", "Pd", "Pd", "Pd", "Pd", "Pd", "Pd", "Pd", "Pd", "Pd", "Pd", "Pd", "Pd", "Pd", "Pd", "Pd", "Pd", "Pd", "Pd", "Pd", "Pd", "Pd", "Pd", "Pd", "Pd", "Pd", "Pd", "Pd", "Pd", "Pd", "Pd", "Pd", "Pd", "Pd", "Pd", "Pd", "Pd", "Pd", "Pd", "Pd", "Pd", "Pd", "Pd", "Pd", "Pd", "Pd", "Pd", "Pd", "Pd", "Pd", "Pd", "Pd", "Pd", "Pd", "Pd", "Pd", "Pd", "Pd", "Pd", "Pd", "Pd", "Pd", "Pd", "Pd", "Pd", "Pd", "Pd", "Pd", "Pd", "Pd", "Pd", "Pd", "Pd", "Pd", "Pd", "Pd", "Pd", "Pd", "Pd", "Pd", "C"], "cell": [[7.8162, 0.0, 0.0], [0.0, 8.738777, 0.0], [-1.921483, 1.092347, 19.982565]], "positions": [[0.003255, 1.127639, 15.456026], [1.963988, 2.919258, 16.660035], [0.008088, 4.637827, 17.257467], [0.010858, 1.978849, 18.227477], [1.965602, 3.779575, 19.137856], [5.874201, 1.157004, 19.982799], [1.936725, 1.80883, 0.850869], [3.889348, 3.611969, 1.7633], [3.890545, 0.951093, 2.733408], [1.931363, 2.662808, 3.334927], [1.932074, 8.755274, 4.548203], [1.950775, 2.702549, 14.213855], [3.905709, 4.417726, 13.65987], [-0.003911, 1.749018, 12.660834], [1.952242, 3.551162, 11.742911], [1.954766, 0.91935, 10.935991], [-0.005899, 2.673475, 10.043063], [1.923866, 4.438454, 9.158282], [1.944787, 1.810141, 8.33025], [3.900628, 3.544377, 7.402683], [-0.008699, 0.923265, 6.446809], [1.889369, 2.607924, 5.805466], [1.956673, 5.489883, 15.441579], [3.918948, 7.291206, 16.650373], [1.962996, 9.007905, 17.269642], [1.964299, 6.340037, 18.207041], [3.920565, 8.150584, 19.130694], [0.010063, 5.521745, 19.974202], [3.888097, 6.165993, 0.81427], [5.850383, 7.977734, 1.756675], [5.84511, 5.310157, 2.705744], [3.889088, 7.034358, 3.27876], [3.894666, 4.337333, 4.555487], [3.905445, 7.068163, 14.203671], [5.859734, 8.788302, 13.672996], [1.953774, 6.126043, 12.643904], [3.903055, 7.922655, 11.730614], [3.902686, 5.296444, 10.918936], [1.953182, 7.055908, 10.014036], [3.901469, 8.810998, 9.121986], [3.901127, 6.168472, 8.287053], [5.867984, 8.002458, 7.388085], [1.886995, 5.300457, 6.384431], [3.899027, 7.139141, 5.754641], [3.910759, 1.127023, 15.457369], [5.872137, 2.919119, 16.662013], [3.91754, 4.637305, 17.256854], [3.917975, 1.978745, 18.227497], [5.873633, 3.781018, 19.140477], [1.966021, 1.154645, 19.989106], [5.839597, 1.80883, 0.850785], [-0.018781, 3.609104, 1.759984], [-0.017529, 0.939067, 2.718222], [5.848811, 2.663097, 3.335088], [5.858235, 8.755928, 4.547985], [5.859904, 2.703059, 14.214728], [-0.002377, 4.41833, 13.653627], [3.904628, 1.747275, 12.664269], [5.854066, 3.551091, 11.74298], [5.850747, 0.919246, 10.936013], [3.902174, 2.684357, 10.037645], [5.879235, 4.438078, 9.158627], [5.857464, 1.809991, 8.330087], [-0.007935, 3.585804, 7.409348], [3.899281, 0.970405, 6.407257], [5.910336, 2.607682, 5.805285], [5.865431, 5.490913, 15.441881], [0.009201, 7.292667, 16.650184], [5.870815, 9.008727, 17.267104], [5.872678, 6.343217, 18.211901], [0.010383, 8.150525, 19.130865], [3.92203, 5.521706, 19.974027], [-0.020271, 6.173543, 0.83273], [1.927777, 7.977623, 1.756554], [1.935059, 5.309825, 2.705725], [-0.018682, 7.015606, 3.328145], [-0.013041, 4.341521, 4.546596], [-0.002749, 7.064478, 14.20338], [1.951811, 8.788286, 13.672135], [5.855146, 6.125676, 12.643885], [-0.00496, 7.924123, 11.738762], [-0.00525, 5.301549, 10.93113], [5.850722, 7.055586, 10.014084], [-0.006762, 8.806528, 9.15643], [-0.007339, 6.190102, 8.30151], [1.932045, 8.002591, 7.388382], [5.910672, 5.300318, 6.383634], [-0.008579, 7.075411, 5.785488], [3.89892, 5.246923, 6.354669]]}}, {"cell": "Σ5(210) tilt boundary with one C", "site": "interstitial, 5 neighbours at 1.93–2.04 Å and the next at 3.13", "energy_from_the_grain_eV": -0.163, "k_mesh": [4, 4, 2], "energy_eV": -614987.4405336878, "stress_GPa": [[1.4554, 0.0948, 0.0695], [0.0948, 1.2969, 0.0076], [0.0695, 0.0076, -1.0594]], "total_site_moment_bohr_magnetons": 0.0, "start_made_by": "relaxation in the learned potential PET-OMat", "start_angstrom": {"symbols": ["Pd", "Pd", "Pd", "Pd", "Pd", "Pd", "Pd", "Pd", "Pd", "Pd", "Pd", "Pd", "Pd", "Pd", "Pd", "Pd", "Pd", "Pd", "Pd", "Pd", "Pd", "Pd", "Pd", "Pd", "Pd", "Pd", "Pd", "Pd", "Pd", "Pd", "Pd", "Pd", "Pd", "Pd", "Pd", "Pd", "Pd", "Pd", "Pd", "Pd", "Pd", "Pd", "Pd", "Pd", "Pd", "Pd", "Pd", "Pd", "Pd", "Pd", "Pd", "Pd", "Pd", "Pd", "Pd", "Pd", "Pd", "Pd", "Pd", "Pd", "Pd", "Pd", "Pd", "Pd", "Pd", "Pd", "Pd", "Pd", "Pd", "Pd", "Pd", "Pd", "Pd", "Pd", "Pd", "Pd", "Pd", "Pd", "Pd", "Pd", "Pd", "Pd", "Pd", "Pd", "Pd", "Pd", "Pd", "Pd", "C"], "cell": [[7.8162, 0.0, 0.0], [0.0, 8.738777, 0.0], [-1.921483, 1.092347, 19.982565]], "positions": [[0.036303, 1.096494, 15.442039], [2.029115, 2.796796, 16.665464], [0.035514, 4.522446, 17.068641], [0.025941, 1.881788, 18.251431], [1.951304, 3.670778, 19.150864], [5.8797, 1.050748, 20.022488], [1.930798, 1.695496, 0.879338], [3.879695, 3.493669, 1.781936], [3.887375, 0.837614, 2.759014], [1.934304, 2.556909, 3.36109], [1.940602, 8.700033, 4.578605], [2.021925, 2.772969, 14.213079], [3.898057, 4.539169, 13.56919], [0.018393, 1.857963, 12.632207], [1.943604, 3.639102, 11.726345], [1.946877, 1.009498, 10.864843], [-0.001834, 2.76187, 9.997286], [1.945403, 4.508396, 9.111854], [1.94875, 1.881434, 8.280065], [3.901863, 3.68011, 7.368729], [-0.006966, 1.013001, 6.371234], [1.947521, 2.732572, 5.805664], [2.069366, 5.549409, 15.443351], [3.888308, 7.237779, 16.690868], [1.960787, 8.930583, 17.327251], [1.944928, 6.242296, 18.247219], [3.920218, 8.041816, 19.190325], [0.009087, 5.399889, 19.970753], [3.875808, 6.058502, 0.876879], [5.844031, 7.869216, 1.801104], [5.840702, 5.203808, 2.7354], [3.889222, 6.922756, 3.362113], [3.895221, 4.336053, 4.571526], [3.881701, 7.218544, 14.187169], [5.875597, 8.876943, 13.591312], [1.94021, 6.219497, 12.634328], [3.911608, 8.011642, 11.688981], [3.904869, 5.379938, 10.894641], [1.944546, 7.124036, 10.000287], [3.908091, 8.881042, 9.094464], [3.903425, 6.247579, 8.295694], [5.856872, 8.045992, 7.367226], [1.946594, 5.38137, 6.384758], [3.900741, 7.094582, 5.811785], [3.931257, 1.073696, 15.442048], [5.837647, 2.785322, 16.699912], [3.903433, 4.562384, 17.325179], [3.922164, 1.863056, 18.279298], [5.87879, 3.683236, 19.171216], [1.957728, 1.04453, 20.043182], [5.839922, 1.697626, 0.884119], [-0.015735, 3.498443, 1.789933], [-0.020189, 0.839534, 2.759118], [5.838901, 2.5615, 3.358862], [5.847665, 8.702541, 4.577025], [5.838265, 2.771348, 14.180669], [0.037121, 4.5023, 13.821283], [3.916639, 1.841096, 12.605728], [5.868607, 3.651164, 11.706311], [5.870076, 1.015958, 10.883875], [3.906281, 2.76261, 9.991087], [5.864058, 4.512084, 9.10501], [5.859468, 1.882844, 8.282502], [-0.005392, 3.677569, 7.365917], [3.900177, 1.012854, 6.374894], [5.853499, 2.730419, 5.805228], [5.767134, 5.649837, 15.440812], [0.038029, 7.235748, 16.670739], [5.879748, 8.898036, 17.304599], [5.880812, 6.249476, 18.240543], [0.00709, 8.046052, 19.175302], [3.915496, 5.414544, 20.00989], [-0.013356, 6.059245, 0.877048], [1.927699, 7.867945, 1.805947], [1.934752, 5.20428, 2.744155], [-0.023277, 6.920623, 3.364016], [-0.01527, 4.334212, 4.571812], [0.034248, 7.212656, 14.209141], [1.954766, 8.908089, 13.565374], [5.872513, 6.227173, 12.642603], [-0.002807, 8.012103, 11.703954], [-0.001989, 5.365334, 10.933289], [5.86716, 7.124364, 10.000415], [-0.006873, 8.880131, 9.091784], [-0.003256, 6.245658, 8.294243], [1.948396, 8.045431, 7.369549], [5.85521, 5.380818, 6.383284], [-0.007155, 7.09415, 5.810895], [-1.009291, 4.026445, 15.443497]]}, "relaxed_by_dft_angstrom": {"symbols": ["Pd", "Pd", "Pd", "Pd", "Pd", "Pd", "Pd", "Pd", "Pd", "Pd", "Pd", "Pd", "Pd", "Pd", "Pd", "Pd", "Pd", "Pd", "Pd", "Pd", "Pd", "Pd", "Pd", "Pd", "Pd", "Pd", "Pd", "Pd", "Pd", "Pd", "Pd", "Pd", "Pd", "Pd", "Pd", "Pd", "Pd", "Pd", "Pd", "Pd", "Pd", "Pd", "Pd", "Pd", "Pd", "Pd", "Pd", "Pd", "Pd", "Pd", "Pd", "Pd", "Pd", "Pd", "Pd", "Pd", "Pd", "Pd", "Pd", "Pd", "Pd", "Pd", "Pd", "Pd", "Pd", "Pd", "Pd", "Pd", "Pd", "Pd", "Pd", "Pd", "Pd", "Pd", "Pd", "Pd", "Pd", "Pd", "Pd", "Pd", "Pd", "Pd", "Pd", "Pd", "Pd", "Pd", "Pd", "Pd", "C"], "cell": [[7.8162, 0.0, 0.0], [0.0, 8.738777, 0.0], [-1.921483, 1.092347, 19.982565]], "positions": [[0.035473, 1.091019, 15.443661], [2.017804, 2.802377, 16.665383], [0.02845, 4.52855, 17.100427], [0.029361, 1.879241, 18.25916], [1.955637, 3.669378, 19.15596], [5.880813, 1.050829, 20.024335], [1.930714, 1.694607, 0.881349], [3.880031, 3.491083, 1.785675], [3.890998, 0.834639, 2.771971], [1.935535, 2.550344, 3.362487], [1.940433, 8.698309, 4.578691], [2.008839, 2.776063, 14.206176], [3.898101, 4.532574, 13.573857], [0.018909, 1.850479, 12.623658], [1.947277, 3.631392, 11.715132], [1.946649, 1.000256, 10.863181], [-0.002516, 2.76065, 9.995493], [1.944395, 4.515545, 9.105948], [1.949156, 1.89008, 8.281203], [3.901771, 3.687516, 7.369531], [-0.007855, 1.017929, 6.357288], [1.948885, 2.738511, 5.81097], [2.060789, 5.542316, 15.445039], [3.880058, 7.236153, 16.691135], [1.963719, 8.934333, 17.330983], [1.949599, 6.239062, 18.251024], [3.919806, 8.046634, 19.191785], [0.009998, 5.397818, 19.9772], [3.876099, 6.054365, 0.875967], [5.842991, 7.865788, 1.803532], [5.842298, 5.199706, 2.743039], [3.887679, 6.916062, 3.362202], [3.896713, 4.336074, 4.570288], [3.872948, 7.214144, 14.183854], [5.868133, 8.869698, 13.591041], [1.942548, 6.212563, 12.630698], [3.911666, 8.009068, 11.683295], [3.90424, 5.370336, 10.893882], [1.943532, 7.121272, 10.002303], [3.906504, 8.888776, 9.08939], [3.902576, 6.255684, 8.298315], [5.858278, 8.051815, 7.371416], [1.947343, 5.386707, 6.372485], [3.901156, 7.102085, 5.816625], [3.933357, 1.078288, 15.442442], [5.843825, 2.776866, 16.700241], [3.907626, 4.556808, 17.324046], [3.919635, 1.867071, 18.279971], [5.876644, 3.68393, 19.172202], [1.957228, 1.042661, 20.050288], [5.842618, 1.694875, 0.887126], [-0.014024, 3.496395, 1.794148], [-0.019557, 0.835206, 2.769671], [5.841219, 2.556474, 3.359366], [5.849301, 8.696556, 4.577658], [5.844974, 2.76706, 14.175804], [0.032088, 4.509171, 13.793605], [3.916072, 1.839156, 12.605741], [5.865764, 3.646226, 11.69914], [5.870468, 1.009163, 10.884903], [3.907332, 2.759822, 9.988824], [5.863468, 4.51893, 9.0961], [5.861035, 1.890025, 8.282582], [-0.005036, 3.685152, 7.365829], [3.901833, 1.016699, 6.361277], [5.853818, 2.737476, 5.809489], [5.782024, 5.675033, 15.440995], [0.044585, 7.238558, 16.672899], [5.874575, 8.890528, 17.311539], [5.874945, 6.252267, 18.245658], [0.007362, 8.042779, 19.177986], [3.914586, 5.412747, 20.014086], [-0.014337, 6.056333, 0.877183], [1.929884, 7.867982, 1.809154], [1.935035, 5.198721, 2.753233], [-0.020469, 6.915738, 3.36013], [-0.014001, 4.334045, 4.570739], [0.038301, 7.218113, 14.202789], [1.957499, 8.909995, 13.567533], [5.866782, 6.22538, 12.637733], [-0.003816, 8.003607, 11.697214], [-0.002835, 5.356384, 10.92986], [5.866389, 7.122424, 9.999265], [-0.006422, 8.888231, 9.08553], [-0.002578, 6.252523, 8.294405], [1.946943, 8.052994, 7.371926], [5.855328, 5.386839, 6.369562], [-0.006202, 7.099854, 5.811557], [-1.004457, 4.039676, 15.445664]]}}, {"cell": "clean Σ9(221) tilt boundary", "k_mesh": [4, 4, 2], "energy_eV": -670623.1949823946, "stress_GPa": [[1.4037, -0.0, 0.0], [-0.0, 0.1951, 0.0384], [0.0, 0.0384, -0.5038]], "total_site_moment_bohr_magnetons": 0.0, "start_made_by": "relaxation in the learned potential PET-OMat", "start_angstrom": {"symbols": ["Pd", "Pd", "Pd", "Pd", "Pd", "Pd", "Pd", "Pd", "Pd", "Pd", "Pd", "Pd", "Pd", "Pd", "Pd", "Pd", "Pd", "Pd", "Pd", "Pd", "Pd", "Pd", "Pd", "Pd", "Pd", "Pd", "Pd", "Pd", "Pd", "Pd", "Pd", "Pd", "Pd", "Pd", "Pd", "Pd", "Pd", "Pd", "Pd", "Pd", "Pd", "Pd", "Pd", "Pd", "Pd", "Pd", "Pd", "Pd", "Pd", "Pd", "Pd", "Pd", "Pd", "Pd", "Pd", "Pd", "Pd", "Pd", "Pd", "Pd", "Pd", "Pd", "Pd", "Pd", "Pd", "Pd", "Pd", "Pd", "Pd", "Pd", "Pd", "Pd", "Pd", "Pd", "Pd", "Pd", "Pd", "Pd", "Pd", "Pd", "Pd", "Pd", "Pd", "Pd", "Pd", "Pd", "Pd", "Pd", "Pd", "Pd", "Pd", "Pd", "Pd", "Pd", "Pd", "Pd"], "cell": [[8.290332, -0.0, -0.0], [0.0, 8.290332, -0.0], [-0.0, -0.829033, 21.45435]], "positions": [[0.69527, 4.89909, 16.166344], [2.076992, 0.810396, 17.327598], [0.69527, 3.049759, 17.936848], [2.076992, 5.432188, 18.452861], [0.69527, -0.615009, 19.150473], [2.076992, 1.679706, 19.903802], [0.69527, 4.024888, 20.475578], [2.076992, 6.334565, 21.094363], [0.69527, 1.134048, 0.386601], [2.076992, 3.443725, 1.005386], [0.69527, 5.788907, 1.577162], [2.076992, 8.083622, 2.330491], [0.69527, 2.036425, 3.028103], [2.076992, 4.418855, 3.544117], [0.69527, 6.658217, 4.153366], [2.076992, 2.569524, 5.31462], [2.076992, 7.167087, 15.620691], [0.69527, 1.235042, 15.027738], [2.076992, 3.478372, 14.340976], [0.69527, 5.801239, 13.632337], [2.076992, -0.168265, 13.031997], [0.69527, 2.124905, 12.386437], [2.076992, 4.421318, 11.703993], [0.69527, 6.730437, 11.05559], [2.076992, 0.738176, 10.425375], [0.69527, 3.047296, 9.776971], [2.076992, 5.343708, 9.094527], [0.69527, 7.636878, 8.448967], [2.076992, 1.667375, 7.848627], [0.69527, 3.990242, 7.139988], [2.076992, 6.233572, 6.453226], [0.69527, 0.301526, 5.860273], [3.458714, 4.89909, 16.166344], [4.840436, 0.810396, 17.327598], [3.458714, 3.049759, 17.936848], [4.840436, 5.432188, 18.452861], [3.458714, -0.615009, 19.150473], [4.840436, 1.679706, 19.903802], [3.458714, 4.024888, 20.475578], [4.840436, 6.334565, 21.094363], [3.458714, 1.134048, 0.386601], [4.840436, 3.443725, 1.005386], [3.458714, 5.788907, 1.577162], [4.840436, 8.083622, 2.330491], [3.458714, 2.036425, 3.028103], [4.840436, 4.418855, 3.544117], [3.458714, 6.658217, 4.153366], [4.840436, 2.569524, 5.31462], [4.840436, 7.167087, 15.620691], [3.458714, 1.235042, 15.027738], [4.840436, 3.478372, 14.340976], [3.458714, 5.801239, 13.632337], [4.840436, -0.168265, 13.031997], [3.458714, 2.124905, 12.386437], [4.840436, 4.421318, 11.703993], [3.458714, 6.730437, 11.05559], [4.840436, 0.738176, 10.425375], [3.458714, 3.047296, 9.776971], [4.840436, 5.343708, 9.094527], [3.458714, 7.636878, 8.448967], [4.840436, 1.667375, 7.848627], [3.458714, 3.990242, 7.139988], [4.840436, 6.233572, 6.453226], [3.458714, 0.301526, 5.860273], [6.222158, 4.89909, 16.166344], [7.60388, 0.810396, 17.327598], [6.222158, 3.049759, 17.936848], [7.60388, 5.432188, 18.452861], [6.222158, -0.615009, 19.150473], [7.60388, 1.679706, 19.903802], [6.222158, 4.024888, 20.475578], [7.60388, 6.334565, 21.094363], [6.222158, 1.134048, 0.386601], [7.60388, 3.443725, 1.005386], [6.222158, 5.788907, 1.577162], [7.60388, 8.083622, 2.330491], [6.222158, 2.036425, 3.028103], [7.60388, 4.418855, 3.544117], [6.222158, 6.658217, 4.153366], [7.60388, 2.569524, 5.31462], [7.60388, 7.167087, 15.620691], [6.222158, 1.235042, 15.027738], [7.60388, 3.478372, 14.340976], [6.222158, 5.801239, 13.632337], [7.60388, -0.168265, 13.031997], [6.222158, 2.124905, 12.386437], [7.60388, 4.421318, 11.703993], [6.222158, 6.730437, 11.05559], [7.60388, 0.738176, 10.425375], [6.222158, 3.047296, 9.776971], [7.60388, 5.343708, 9.094527], [6.222158, 7.636878, 8.448967], [7.60388, 1.667375, 7.848627], [6.222158, 3.990242, 7.139988], [7.60388, 6.233572, 6.453226], [6.222158, 0.301526, 5.860273]]}, "relaxed_by_dft_angstrom": {"symbols": ["Pd", "Pd", "Pd", "Pd", "Pd", "Pd", "Pd", "Pd", "Pd", "Pd", "Pd", "Pd", "Pd", "Pd", "Pd", "Pd", "Pd", "Pd", "Pd", "Pd", "Pd", "Pd", "Pd", "Pd", "Pd", "Pd", "Pd", "Pd", "Pd", "Pd", "Pd", "Pd", "Pd", "Pd", "Pd", "Pd", "Pd", "Pd", "Pd", "Pd", "Pd", "Pd", "Pd", "Pd", "Pd", "Pd", "Pd", "Pd", "Pd", "Pd", "Pd", "Pd", "Pd", "Pd", "Pd", "Pd", "Pd", "Pd", "Pd", "Pd", "Pd", "Pd", "Pd", "Pd", "Pd", "Pd", "Pd", "Pd", "Pd", "Pd", "Pd", "Pd", "Pd", "Pd", "Pd", "Pd", "Pd", "Pd", "Pd", "Pd", "Pd", "Pd", "Pd", "Pd", "Pd", "Pd", "Pd", "Pd", "Pd", "Pd", "Pd", "Pd", "Pd", "Pd", "Pd", "Pd"], "cell": [[8.290332, 0.0, 0.0], [0.0, 8.290332, 0.0], [0.0, -0.829033, 21.45435]], "positions": [[0.69527, 4.89909, 16.166344], [2.076992, 0.810396, 17.327598], [0.69527, 3.049759, 17.936848], [2.076992, 5.432188, 18.452861], [0.69527, -0.615009, 19.150473], [2.076992, 1.679706, 19.903802], [0.69527, 4.024888, 20.475578], [2.076992, 6.334565, 21.094363], [0.69527, 1.134048, 0.386601], [2.076992, 3.443725, 1.005386], [0.69527, 5.788907, 1.577162], [2.076992, 8.083622, 2.330491], [0.69527, 2.036425, 3.028103], [2.076992, 4.418855, 3.544117], [0.69527, 6.658217, 4.153366], [2.076992, 2.569524, 5.31462], [2.076992, 7.167087, 15.620691], [0.69527, 1.235042, 15.027738], [2.076992, 3.478372, 14.340976], [0.69527, 5.801239, 13.632337], [2.076992, -0.168265, 13.031997], [0.69527, 2.124905, 12.386437], [2.076992, 4.421318, 11.703993], [0.69527, 6.730437, 11.05559], [2.076992, 0.738176, 10.425375], [0.69527, 3.047296, 9.776971], [2.076992, 5.343708, 9.094527], [0.69527, 7.636878, 8.448967], [2.076992, 1.667375, 7.848627], [0.69527, 3.990242, 7.139988], [2.076992, 6.233572, 6.453226], [0.69527, 0.301526, 5.860273], [3.458714, 4.89909, 16.166344], [4.840436, 0.810396, 17.327598], [3.458714, 3.049759, 17.936848], [4.840436, 5.432188, 18.452861], [3.458714, -0.615009, 19.150473], [4.840436, 1.679706, 19.903802], [3.458714, 4.024888, 20.475578], [4.840436, 6.334565, 21.094363], [3.458714, 1.134048, 0.386601], [4.840436, 3.443725, 1.005386], [3.458714, 5.788907, 1.577162], [4.840436, 8.083622, 2.330491], [3.458714, 2.036425, 3.028103], [4.840436, 4.418855, 3.544117], [3.458714, 6.658217, 4.153366], [4.840436, 2.569524, 5.31462], [4.840436, 7.167087, 15.620691], [3.458714, 1.235042, 15.027738], [4.840436, 3.478372, 14.340976], [3.458714, 5.801239, 13.632337], [4.840436, -0.168265, 13.031997], [3.458714, 2.124905, 12.386437], [4.840436, 4.421318, 11.703993], [3.458714, 6.730437, 11.05559], [4.840436, 0.738176, 10.425375], [3.458714, 3.047296, 9.776971], [4.840436, 5.343708, 9.094527], [3.458714, 7.636878, 8.448967], [4.840436, 1.667375, 7.848627], [3.458714, 3.990242, 7.139988], [4.840436, 6.233572, 6.453226], [3.458714, 0.301526, 5.860273], [6.222158, 4.89909, 16.166344], [7.60388, 0.810396, 17.327598], [6.222158, 3.049759, 17.936848], [7.60388, 5.432188, 18.452861], [6.222158, -0.615009, 19.150473], [7.60388, 1.679706, 19.903802], [6.222158, 4.024888, 20.475578], [7.60388, 6.334565, 21.094363], [6.222158, 1.134048, 0.386601], [7.60388, 3.443725, 1.005386], [6.222158, 5.788907, 1.577162], [7.60388, 8.083622, 2.330491], [6.222158, 2.036425, 3.028103], [7.60388, 4.418855, 3.544117], [6.222158, 6.658217, 4.153366], [7.60388, 2.569524, 5.31462], [7.60388, 7.167087, 15.620691], [6.222158, 1.235042, 15.027738], [7.60388, 3.478372, 14.340976], [6.222158, 5.801239, 13.632337], [7.60388, -0.168265, 13.031997], [6.222158, 2.124905, 12.386437], [7.60388, 4.421318, 11.703993], [6.222158, 6.730437, 11.05559], [7.60388, 0.738176, 10.425375], [6.222158, 3.047296, 9.776971], [7.60388, 5.343708, 9.094527], [6.222158, 7.636878, 8.448967], [7.60388, 1.667375, 7.848627], [6.222158, 3.990242, 7.139988], [7.60388, 6.233572, 6.453226], [6.222158, 0.301526, 5.860273]]}}, {"cell": "Σ9(221) tilt boundary with one C", "site": "interstitial, with like sites only 2.75 Å apart, 6 neighbours at 2.00–2.03 Å and the next at 3.40", "energy_from_the_grain_eV": -0.091, "k_mesh": [4, 4, 2], "energy_eV": -670874.4887346037, "stress_GPa": [[0.2827, -0.0, -0.0], [-0.0, -0.7458, -0.1095], [-0.0, -0.1095, -1.4265]], "total_site_moment_bohr_magnetons": 0.0, "start_made_by": "relaxation in the learned potential PET-OMat", "start_angstrom": {"symbols": ["Pd", "Pd", "Pd", "Pd", "Pd", "Pd", "Pd", "Pd", "Pd", "Pd", "Pd", "Pd", "Pd", "Pd", "Pd", "Pd", "Pd", "Pd", "Pd", "Pd", "Pd", "Pd", "Pd", "Pd", "Pd", "Pd", "Pd", "Pd", "Pd", "Pd", "Pd", "Pd", "Pd", "Pd", "Pd", "Pd", "Pd", "Pd", "Pd", "Pd", "Pd", "Pd", "Pd", "Pd", "Pd", "Pd", "Pd", "Pd", "Pd", "Pd", "Pd", "Pd", "Pd", "Pd", "Pd", "Pd", "Pd", "Pd", "Pd", "Pd", "Pd", "Pd", "Pd", "Pd", "Pd", "Pd", "Pd", "Pd", "Pd", "Pd", "Pd", "Pd", "Pd", "Pd", "Pd", "Pd", "Pd", "Pd", "Pd", "Pd", "Pd", "Pd", "Pd", "Pd", "Pd", "Pd", "Pd", "Pd", "Pd", "Pd", "Pd", "Pd", "Pd", "Pd", "Pd", "Pd", "C"], "cell": [[8.290332, 0.0, 0.0], [0.0, 8.290332, 0.0], [0.0, -0.829033, 21.45435]], "positions": [[0.69671, 4.924189, 16.164091], [2.078467, 0.776912, 17.337811], [0.701023, 3.025725, 17.888974], [2.079754, 5.40146, 18.449936], [0.692761, -0.658652, 19.141724], [2.081837, 1.646487, 19.887913], [0.70519, 3.969224, 20.450884], [2.081098, 6.277858, 21.088479], [0.716393, 1.074376, 0.356945], [2.10229, 3.400803, 0.995431], [0.707947, 5.742937, 1.567085], [2.105834, 8.009668, 2.347653], [0.721456, 1.976672, 3.097957], [2.078963, 4.388766, 3.51188], [0.71802, 6.611836, 4.19716], [2.089358, 2.636545, 5.364004], [2.077166, 7.183633, 15.603908], [0.697066, 1.269935, 15.043189], [2.077713, 3.508125, 14.342932], [0.69616, 5.829826, 13.62833], [2.077323, -0.127171, 13.042277], [0.69552, 2.161732, 12.393677], [2.077664, 4.456672, 11.711741], [0.695135, 6.777778, 11.070203], [2.076788, 0.782987, 10.435072], [0.69615, 3.089086, 9.784297], [2.075536, 5.400582, 9.128988], [0.693794, 7.694252, 8.459348], [2.077975, 1.706875, 7.852223], [0.699858, 4.054328, 7.171739], [2.078265, 6.302267, 6.505722], [0.695496, 0.350905, 5.824931], [3.459188, 4.923835, 16.164504], [4.839909, 0.776912, 17.337811], [3.459188, 3.028247, 17.892032], [4.838622, 5.40146, 18.449936], [3.459188, -0.651581, 19.158147], [4.836539, 1.646487, 19.887913], [3.459188, 3.97294, 20.448679], [4.837279, 6.277858, 21.088479], [3.459188, 1.082592, 0.400148], [4.816086, 3.400803, 0.995431], [3.459188, 5.742428, 1.566835], [4.812542, 8.009668, 2.347653], [3.459188, 1.979814, 3.073565], [4.839413, 4.388766, 3.51188], [3.459188, 6.596725, 4.201499], [4.829018, 2.636545, 5.364004], [4.84121, 7.183633, 15.603908], [3.459188, 1.27031, 15.048455], [4.840663, 3.508125, 14.342932], [3.459188, 5.830651, 13.631331], [4.841053, -0.127171, 13.042277], [3.459188, 2.160295, 12.39588], [4.840712, 4.456672, 11.711741], [3.459188, 6.778587, 11.074739], [4.841588, 0.782987, 10.435072], [3.459188, 3.08721, 9.787968], [4.84284, 5.400582, 9.128988], [3.459188, 7.695901, 8.465366], [4.840401, 1.706875, 7.852223], [3.459188, 4.064351, 7.189366], [4.840111, 6.302267, 6.505722], [3.459188, 0.337894, 5.825856], [6.221666, 4.924189, 16.164091], [7.604354, 0.775843, 17.322561], [6.217354, 3.025725, 17.888974], [7.604354, 5.384167, 18.447765], [6.225615, -0.658652, 19.141724], [7.604354, 1.657688, 19.850455], [6.213186, 3.969224, 20.450884], [7.604354, 6.249233, 21.06563], [6.201983, 1.074376, 0.356945], [7.604354, 3.435726, 1.002874], [6.210429, 5.742937, 1.567085], [7.604354, 7.959787, 2.34907], [6.19692, 1.976672, 3.097957], [7.604354, 4.431243, 3.556125], [6.200356, 6.611836, 4.19716], [7.604354, 2.643278, 5.367902], [7.604354, 7.180545, 15.595917], [6.22131, 1.269935, 15.043189], [7.604354, 3.508528, 14.342126], [6.222216, 5.829826, 13.62833], [7.604354, -0.127051, 13.038148], [6.222857, 2.161732, 12.393677], [7.604354, 4.457681, 11.707693], [6.223241, 6.777778, 11.070203], [7.604354, 0.783675, 10.432995], [6.222226, 3.089086, 9.784297], [7.604354, 5.398148, 9.116759], [6.224583, 7.694252, 8.459348], [7.604354, 1.708703, 7.85293], [6.218519, 4.054328, 7.171739], [7.604354, 6.298299, 6.484639], [6.22288, 0.350905, 5.824931], [7.604354, 1.569941, 1.718606]]}, "relaxed_by_dft_angstrom": {"symbols": ["Pd", "Pd", "Pd", "Pd", "Pd", "Pd", "Pd", "Pd", "Pd", "Pd", "Pd", "Pd", "Pd", "Pd", "Pd", "Pd", "Pd", "Pd", "Pd", "Pd", "Pd", "Pd", "Pd", "Pd", "Pd", "Pd", "Pd", "Pd", "Pd", "Pd", "Pd", "Pd", "Pd", "Pd", "Pd", "Pd", "Pd", "Pd", "Pd", "Pd", "Pd", "Pd", "Pd", "Pd", "Pd", "Pd", "Pd", "Pd", "Pd", "Pd", "Pd", "Pd", "Pd", "Pd", "Pd", "Pd", "Pd", "Pd", "Pd", "Pd", "Pd", "Pd", "Pd", "Pd", "Pd", "Pd", "Pd", "Pd", "Pd", "Pd", "Pd", "Pd", "Pd", "Pd", "Pd", "Pd", "Pd", "Pd", "Pd", "Pd", "Pd", "Pd", "Pd", "Pd", "Pd", "Pd", "Pd", "Pd", "Pd", "Pd", "Pd", "Pd", "Pd", "Pd", "Pd", "Pd", "C"], "cell": [[8.290332, 0.0, 0.0], [0.0, 8.290332, 0.0], [0.0, -0.829033, 21.45435]], "positions": [[0.695562, 4.925456, 16.161564], [2.077601, 0.758687, 17.341678], [0.701054, 3.015272, 17.880291], [2.079651, 5.388679, 18.445702], [0.693952, -0.667612, 19.143007], [2.084109, 1.645093, 19.883642], [0.705959, 3.968365, 20.44377], [2.083224, 6.273181, 21.086689], [0.716562, 1.079274, 0.347405], [2.103597, 3.406254, 0.997301], [0.711191, 5.745629, 1.565026], [2.10833, 8.020087, 2.337645], [0.723574, 1.988088, 3.102638], [2.078938, 4.402015, 3.523213], [0.719797, 6.633191, 4.192219], [2.089382, 2.632427, 5.366378], [2.077099, 7.181172, 15.593833], [0.697109, 1.266895, 15.050453], [2.077718, 3.507601, 14.346783], [0.696304, 5.831495, 13.622904], [2.077206, -0.126446, 13.038076], [0.695208, 2.165015, 12.401402], [2.077411, 4.455425, 11.716586], [0.695035, 6.772376, 11.059783], [2.076432, 0.786208, 10.446953], [0.695712, 3.089371, 9.784417], [2.076491, 5.394621, 9.124175], [0.693658, 7.690848, 8.464022], [2.078665, 1.707409, 7.863816], [0.700514, 4.054507, 7.172146], [2.078923, 6.302284, 6.499711], [0.694213, 0.352927, 5.84639], [3.459188, 4.926136, 16.162867], [4.840775, 0.758687, 17.341678], [3.459188, 3.016983, 17.878443], [4.838725, 5.388679, 18.445702], [3.459188, -0.663048, 19.155907], [4.834267, 1.645093, 19.883642], [3.459188, 3.966424, 20.441077], [4.835152, 6.273181, 21.086689], [3.459188, 1.085184, 0.386205], [4.81478, 3.406254, 0.997301], [3.459188, 5.744155, 1.564793], [4.810046, 8.020087, 2.337645], [3.459188, 1.993557, 3.074893], [4.839438, 4.402015, 3.523213], [3.459188, 6.625839, 4.195493], [4.828995, 2.632427, 5.366378], [4.841277, 7.181172, 15.593833], [3.459188, 1.268927, 15.05764], [4.840658, 3.507601, 14.346783], [3.459188, 5.831683, 13.627508], [4.84117, -0.126446, 13.038076], [3.459188, 2.162571, 12.405054], [4.840965, 4.455425, 11.716586], [3.459188, 6.772635, 11.068468], [4.841944, 0.786208, 10.446953], [3.459188, 3.087318, 9.79075], [4.841885, 5.394621, 9.124175], [3.459188, 7.691578, 8.47663], [4.839711, 1.707409, 7.863816], [3.459188, 4.062073, 7.188217], [4.839453, 6.302284, 6.499711], [3.459188, 0.340505, 5.852341], [6.222814, 4.925456, 16.161564], [7.604354, 0.757677, 17.327425], [6.217322, 3.015272, 17.880291], [7.604354, 5.373175, 18.444341], [6.224424, -0.667612, 19.143007], [7.604354, 1.657222, 19.847994], [6.212417, 3.968365, 20.44377], [7.604354, 6.24562, 21.064579], [6.201815, 1.079274, 0.347405], [7.604354, 3.445897, 0.99728], [6.207185, 5.745629, 1.565026], [7.604354, 7.959774, 2.343292], [6.194802, 1.988088, 3.102638], [7.604354, 4.443619, 3.56119], [6.198579, 6.633191, 4.192219], [7.604354, 2.645222, 5.371256], [7.604354, 7.177849, 15.586963], [6.221267, 1.266895, 15.050453], [7.604354, 3.507486, 14.344699], [6.222072, 5.831495, 13.622904], [7.604354, -0.126246, 13.033204], [6.223168, 2.165015, 12.401402], [7.604354, 4.457444, 11.711886], [6.223341, 6.772376, 11.059783], [7.604354, 0.786717, 10.441636], [6.222664, 3.089371, 9.784417], [7.604354, 5.393226, 9.110735], [6.224718, 7.690848, 8.464022], [7.604354, 1.709634, 7.860922], [6.217862, 4.054507, 7.172146], [7.604354, 6.295504, 6.474022], [6.224163, 0.352927, 5.84639], [7.604354, 1.574944, 1.722616]]}}, {"cell": "Σ9(221) tilt boundary with one C", "site": "interstitial, with like sites only 2.75 Å apart, 5 neighbours at 1.98–2.00 Å and the next at 3.37", "energy_from_the_grain_eV": -0.087, "k_mesh": [4, 4, 2], "energy_eV": -670874.4930622188, "stress_GPa": [[0.3967, -0.0, -0.0], [-0.0, -0.6184, -0.2695], [-0.0, -0.2695, -1.2176]], "total_site_moment_bohr_magnetons": 0.0, "start_made_by": "relaxation in the learned potential PET-OMat", "start_angstrom": {"symbols": ["Pd", "Pd", "Pd", "Pd", "Pd", "Pd", "Pd", "Pd", "Pd", "Pd", "Pd", "Pd", "Pd", "Pd", "Pd", "Pd", "Pd", "Pd", "Pd", "Pd", "Pd", "Pd", "Pd", "Pd", "Pd", "Pd", "Pd", "Pd", "Pd", "Pd", "Pd", "Pd", "Pd", "Pd", "Pd", "Pd", "Pd", "Pd", "Pd", "Pd", "Pd", "Pd", "Pd", "Pd", "Pd", "Pd", "Pd", "Pd", "Pd", "Pd", "Pd", "Pd", "Pd", "Pd", "Pd", "Pd", "Pd", "Pd", "Pd", "Pd", "Pd", "Pd", "Pd", "Pd", "Pd", "Pd", "Pd", "Pd", "Pd", "Pd", "Pd", "Pd", "Pd", "Pd", "Pd", "Pd", "Pd", "Pd", "Pd", "Pd", "Pd", "Pd", "Pd", "Pd", "Pd", "Pd", "Pd", "Pd", "Pd", "Pd", "Pd", "Pd", "Pd", "Pd", "Pd", "Pd", "C"], "cell": [[8.290332, 0.0, 0.0], [0.0, 8.290332, 0.0], [0.0, -0.829033, 21.45435]], "positions": [[0.698795, 4.906561, 16.169577], [2.08073, 0.782027, 17.34664], [0.69941, 3.027341, 17.917886], [2.08073, 5.405121, 18.452736], [0.697687, -0.653768, 19.159956], [2.08073, 1.642919, 19.898924], [0.700559, 3.984312, 20.459236], [2.08073, 6.292568, 21.094723], [0.70019, 1.073564, 0.40505], [2.08073, 3.370324, 0.989407], [0.704788, 5.73911, 1.555918], [2.08073, 8.009049, 2.364526], [0.721902, 1.976332, 3.075597], [2.08073, 4.366808, 3.484587], [0.726123, 6.551113, 4.217886], [2.08073, 2.655596, 5.362308], [2.08073, 7.17568, 15.624113], [0.698971, 1.266093, 15.053391], [2.08073, 3.503325, 14.345033], [0.698501, 5.831724, 13.64136], [2.08073, -0.125672, 13.05755], [0.697547, 2.161767, 12.396863], [2.08073, 4.463039, 11.722171], [0.697951, 6.790215, 11.085366], [2.08073, 0.793058, 10.445024], [0.698112, 3.095856, 9.792073], [2.08073, 5.415439, 9.146966], [0.700208, 7.718418, 8.473367], [2.08073, 1.718006, 7.852318], [0.707227, 4.071254, 7.201694], [2.08073, 6.324338, 6.53265], [0.704756, 0.354698, 5.810135], [3.462665, 4.906561, 16.169577], [4.842997, 0.780482, 17.34114], [3.462049, 3.027341, 17.917886], [4.843274, 5.398762, 18.448928], [3.463772, -0.653768, 19.159956], [4.840411, 1.637002, 19.894663], [3.4609, 3.984312, 20.459236], [4.845201, 6.289742, 21.098772], [3.46127, 1.073564, 0.40505], [4.841919, 3.363513, 0.978826], [3.456671, 5.73911, 1.555918], [4.815694, 8.001168, 2.385328], [3.439558, 1.976332, 3.075597], [4.821641, 4.35913, 3.446453], [3.435337, 6.551113, 4.217886], [4.813767, 2.70994, 5.365493], [4.844002, 7.176151, 15.617506], [3.462488, 1.266093, 15.053391], [4.844703, 3.504363, 14.339404], [3.462958, 5.831724, 13.64136], [4.84491, -0.12353, 13.049225], [3.463912, 2.161767, 12.396863], [4.845704, 4.464608, 11.71145], [3.463508, 6.790215, 11.085366], [4.8475, 0.7927, 10.425249], [3.463347, 3.095856, 9.792073], [4.847902, 5.42169, 9.132907], [3.461251, 7.718418, 8.473367], [4.85147, 1.718132, 7.82438], [3.454233, 4.071254, 7.201694], [4.829743, 6.328576, 6.521725], [3.456703, 0.354698, 5.810135], [6.225896, 4.909119, 16.165549], [7.608794, 0.780482, 17.34114], [6.225896, 3.023592, 17.908162], [7.608517, 5.398762, 18.448928], [6.225896, -0.658894, 19.150045], [7.611381, 1.637002, 19.894663], [6.225896, 3.976093, 20.444413], [7.60659, 6.289742, 21.098772], [6.225896, 1.073287, 0.375693], [7.609872, 3.363513, 0.978826], [6.225896, 5.708738, 1.528017], [7.636097, 8.001168, 2.385328], [6.225896, 1.987094, 3.08906], [7.630151, 4.35913, 3.446453], [6.225896, 6.459982, 4.222432], [7.638025, 2.70994, 5.365493], [7.607789, 7.176151, 15.617506], [6.225896, 1.266704, 15.049673], [7.607089, 3.504363, 14.339404], [6.225896, 5.833223, 13.636838], [7.606882, -0.12353, 13.049225], [6.225896, 2.162975, 12.387821], [7.606087, 4.464608, 11.71145], [6.225896, 6.793055, 11.076405], [7.604291, 0.7927, 10.425249], [6.225896, 3.098718, 9.773204], [7.603889, 5.42169, 9.132907], [6.225896, 7.72727, 8.420827], [7.600321, 1.718132, 7.82438], [6.225896, 4.085238, 7.16934], [7.622049, 6.328576, 6.521725], [6.225896, 0.401475, 5.652743], [6.225896, 0.09822, 3.696471]]}, "relaxed_by_dft_angstrom": {"symbols": ["Pd", "Pd", "Pd", "Pd", "Pd", "Pd", "Pd", "Pd", "Pd", "Pd", "Pd", "Pd", "Pd", "Pd", "Pd", "Pd", "Pd", "Pd", "Pd", "Pd", "Pd", "Pd", "Pd", "Pd", "Pd", "Pd", "Pd", "Pd", "Pd", "Pd", "Pd", "Pd", "Pd", "Pd", "Pd", "Pd", "Pd", "Pd", "Pd", "Pd", "Pd", "Pd", "Pd", "Pd", "Pd", "Pd", "Pd", "Pd", "Pd", "Pd", "Pd", "Pd", "Pd", "Pd", "Pd", "Pd", "Pd", "Pd", "Pd", "Pd", "Pd", "Pd", "Pd", "Pd", "Pd", "Pd", "Pd", "Pd", "Pd", "Pd", "Pd", "Pd", "Pd", "Pd", "Pd", "Pd", "Pd", "Pd", "Pd", "Pd", "Pd", "Pd", "Pd", "Pd", "Pd", "Pd", "Pd", "Pd", "Pd", "Pd", "Pd", "Pd", "Pd", "Pd", "Pd", "Pd", "C"], "cell": [[8.290332, 0.0, 0.0], [0.0, 8.290332, 0.0], [0.0, -0.829033, 21.45435]], "positions": [[0.698356, 4.913513, 16.169708], [2.08073, 0.764224, 17.350203], [0.698934, 3.016053, 17.904852], [2.08073, 5.387099, 18.453409], [0.69823, -0.665021, 19.159508], [2.08073, 1.644528, 19.89344], [0.699433, 3.980841, 20.455454], [2.08073, 6.288041, 21.096173], [0.703012, 1.078602, 0.391351], [2.08073, 3.376749, 0.987777], [0.705257, 5.741203, 1.554937], [2.08073, 8.018153, 2.347869], [0.72579, 1.984933, 3.071971], [2.08073, 4.376419, 3.491893], [0.730006, 6.572241, 4.210141], [2.08073, 2.651292, 5.362384], [2.08073, 7.174831, 15.612045], [0.698419, 1.2652, 15.061119], [2.08073, 3.504411, 14.352894], [0.698074, 5.834495, 13.637218], [2.08073, -0.124918, 13.05402], [0.697378, 2.164912, 12.406465], [2.08073, 4.462004, 11.731194], [0.69888, 6.785202, 11.07785], [2.08073, 0.796512, 10.45822], [0.698574, 3.09482, 9.796614], [2.08073, 5.405999, 9.144754], [0.699604, 7.714612, 8.483742], [2.08073, 1.717244, 7.864609], [0.707204, 4.067401, 7.20317], [2.08073, 6.319312, 6.532832], [0.708502, 0.354472, 5.836607], [3.463104, 4.913513, 16.169708], [4.843753, 0.763615, 17.344894], [3.462526, 3.016053, 17.904852], [4.843584, 5.382584, 18.449722], [3.46323, -0.665021, 19.159508], [4.840158, 1.636667, 19.891656], [3.462026, 3.980841, 20.455454], [4.84494, 6.289254, 21.0981], [3.458447, 1.078602, 0.391351], [4.842348, 3.371601, 0.975079], [3.456203, 5.741203, 1.554937], [4.816362, 8.014795, 2.376373], [3.435669, 1.984933, 3.071971], [4.819272, 4.359931, 3.449858], [3.431453, 6.572241, 4.210141], [4.809484, 2.706323, 5.36825], [4.844894, 7.175762, 15.605681], [3.46304, 1.2652, 15.061119], [4.844485, 3.506245, 14.343005], [3.463385, 5.834495, 13.637218], [4.845176, -0.120888, 13.04269], [3.464082, 2.164912, 12.406465], [4.846296, 4.466032, 11.715257], [3.46258, 6.785202, 11.07785], [4.848456, 0.796872, 10.432818], [3.462886, 3.09482, 9.796614], [4.845676, 5.416646, 9.128074], [3.461855, 7.714612, 8.483742], [4.852012, 1.71973, 7.83646], [3.454256, 4.067401, 7.20317], [4.830843, 6.330495, 6.513608], [3.452958, 0.354472, 5.836607], [6.225896, 4.912842, 16.164651], [7.608038, 0.763615, 17.344894], [6.225896, 3.013387, 17.899324], [7.608207, 5.382584, 18.449722], [6.225896, -0.670174, 19.150786], [7.611634, 1.636667, 19.891656], [6.225896, 3.973087, 20.443155], [7.606851, 6.289254, 21.0981], [6.225896, 1.080896, 0.365685], [7.609444, 3.371601, 0.975079], [6.225896, 5.715061, 1.526916], [7.63543, 8.014795, 2.376373], [6.225896, 2.002886, 3.085966], [7.63252, 4.359931, 3.449858], [6.225896, 6.461042, 4.214868], [7.642307, 2.706323, 5.36825], [7.606898, 7.175762, 15.605681], [6.225896, 1.26537, 15.055037], [7.607306, 3.506245, 14.343005], [6.225896, 5.836096, 13.630882], [7.606615, -0.120888, 13.04269], [6.225896, 2.16898, 12.393122], [7.605496, 4.466032, 11.715257], [6.225896, 6.791269, 11.064331], [7.603336, 0.796872, 10.432818], [6.225896, 3.102601, 9.770274], [7.606115, 5.416646, 9.128074], [6.225896, 7.72268, 8.426072], [7.599779, 1.71973, 7.83646], [6.225896, 4.08639, 7.168751], [7.620949, 6.330495, 6.513608], [6.225896, 0.403611, 5.673977], [6.225896, 0.105335, 3.707996]]}}, {"cell": "Σ9(221) tilt boundary with one C", "site": "interstitial, with like sites only 2.75 Å apart, 6 neighbours at 2.01–2.05 Å and the next at 3.37", "energy_from_the_grain_eV": -0.071, "k_mesh": [4, 4, 2], "energy_eV": -670874.4718436976, "stress_GPa": [[0.4029, -0.0, -0.0], [-0.0, -0.6611, -0.0149], [-0.0, -0.0149, -1.3645]], "total_site_moment_bohr_magnetons": 0.0, "start_made_by": "relaxation in the learned potential PET-OMat", "start_angstrom": {"symbols": ["Pd", "Pd", "Pd", "Pd", "Pd", "Pd", "Pd", "Pd", "Pd", "Pd", "Pd", "Pd", "Pd", "Pd", "Pd", "Pd", "Pd", "Pd", "Pd", "Pd", "Pd", "Pd", "Pd", "Pd", "Pd", "Pd", "Pd", "Pd", "Pd", "Pd", "Pd", "Pd", "Pd", "Pd", "Pd", "Pd", "Pd", "Pd", "Pd", "Pd", "Pd", "Pd", "Pd", "Pd", "Pd", "Pd", "Pd", "Pd", "Pd", "Pd", "Pd", "Pd", "Pd", "Pd", "Pd", "Pd", "Pd", "Pd", "Pd", "Pd", "Pd", "Pd", "Pd", "Pd", "Pd", "Pd", "Pd", "Pd", "Pd", "Pd", "Pd", "Pd", "Pd", "Pd", "Pd", "Pd", "Pd", "Pd", "Pd", "Pd", "Pd", "Pd", "Pd", "Pd", "Pd", "Pd", "Pd", "Pd", "Pd", "Pd", "Pd", "Pd", "Pd", "Pd", "Pd", "Pd", "C"], "cell": [[8.290332, 0.0, 0.0], [0.0, 8.290332, 0.0], [0.0, -0.829033, 21.45435]], "positions": [[0.70683, 4.820163, 16.137111], [2.077466, 0.823352, 17.352935], [0.705315, 3.074416, 17.98729], [2.077466, 5.465634, 18.423978], [0.695848, -0.602171, 19.165901], [2.077466, 1.690834, 19.930901], [0.695566, 4.055734, 20.486962], [2.077466, 6.350201, 21.099773], [0.697161, 1.141673, 0.405069], [2.077466, 3.459887, 1.0135], [0.695182, 5.806158, 1.581738], [2.077466, 8.093626, 2.344333], [0.69646, 2.04641, 3.033237], [2.077466, 4.427824, 3.544821], [0.696352, 6.660683, 4.156216], [2.077466, 2.576568, 5.311039], [2.077466, 7.14455, 15.65281], [0.717144, 1.24375, 15.060105], [2.077466, 3.45855, 14.282338], [0.716182, 5.789754, 13.631093], [2.077466, -0.167731, 13.051109], [0.697855, 2.115707, 12.357896], [2.077466, 4.425297, 11.670653], [0.696984, 6.734709, 11.054113], [2.077466, 0.732876, 10.413036], [0.696582, 3.041468, 9.754629], [2.077466, 5.345121, 9.078659], [0.69498, 7.640355, 8.442118], [2.077466, 1.665497, 7.834415], [0.695676, 3.995218, 7.128667], [2.077466, 6.240291, 6.45123], [0.695881, 0.30773, 5.850371], [3.448102, 4.820163, 16.137111], [4.827835, 0.877518, 17.381157], [3.449616, 3.074416, 17.98729], [4.840903, 5.461869, 18.420086], [3.459083, -0.602171, 19.165901], [4.838024, 1.695403, 19.949452], [3.459366, 4.055734, 20.486962], [4.84185, 6.354877, 21.096093], [3.457771, 1.141673, 0.405069], [4.840593, 3.459547, 1.023401], [3.45975, 5.806158, 1.581738], [4.840347, 8.094781, 2.344692], [3.458471, 2.04641, 3.033237], [4.840818, 4.429107, 3.549291], [3.458579, 6.660683, 4.156216], [4.840027, 2.577338, 5.311413], [4.821773, 7.11444, 15.76155], [3.437787, 1.24375, 15.060105], [4.827622, 3.456639, 14.286273], [3.43875, 5.789754, 13.631093], [4.81695, -0.16063, 13.060147], [3.457077, 2.115707, 12.357896], [4.83641, 4.429563, 11.681018], [3.457948, 6.734709, 11.054113], [4.84331, 0.734472, 10.411598], [3.458349, 3.041468, 9.754629], [4.837732, 5.347552, 9.082047], [3.459951, 7.640355, 8.442118], [4.841084, 1.669976, 7.832041], [3.459256, 3.995218, 7.128667], [4.84013, 6.24054, 6.449541], [3.459051, 0.30773, 5.850371], [6.222632, 4.76401, 16.153734], [7.617429, 0.877518, 17.381157], [6.222632, 3.067934, 18.025855], [7.604361, 5.461869, 18.420086], [6.222632, -0.594584, 19.152987], [7.60724, 1.695403, 19.949452], [6.222632, 4.060872, 20.502716], [7.603413, 6.354877, 21.096093], [6.222632, 1.141264, 0.406609], [7.604671, 3.459547, 1.023401], [6.222632, 5.809335, 1.586622], [7.604917, 8.094781, 2.344692], [6.222632, 2.044749, 3.036845], [7.604446, 4.429107, 3.549291], [6.222632, 6.661373, 4.156948], [7.605237, 2.577338, 5.311413], [7.623491, 7.11444, 15.76155], [6.222632, 1.269177, 15.078148], [7.617642, 3.456639, 14.286273], [6.222632, 5.775544, 13.639897], [7.628314, -0.16063, 13.060147], [6.222632, 2.138237, 12.341429], [7.608853, 4.429563, 11.681018], [6.222632, 6.730256, 11.029152], [7.601954, 0.734472, 10.411598], [6.222632, 3.051284, 9.753471], [7.607532, 5.347552, 9.082047], [6.222632, 7.642447, 8.433284], [7.60418, 1.669976, 7.832041], [6.222632, 3.998029, 7.128475], [7.605134, 6.24054, 6.449541], [6.222632, 0.31028, 5.846533], [6.222632, 7.653892, 14.419781]]}, "relaxed_by_dft_angstrom": {"symbols": ["Pd", "Pd", "Pd", "Pd", "Pd", "Pd", "Pd", "Pd", "Pd", "Pd", "Pd", "Pd", "Pd", "Pd", "Pd", "Pd", "Pd", "Pd", "Pd", "Pd", "Pd", "Pd", "Pd", "Pd", "Pd", "Pd", "Pd", "Pd", "Pd", "Pd", "Pd", "Pd", "Pd", "Pd", "Pd", "Pd", "Pd", "Pd", "Pd", "Pd", "Pd", "Pd", "Pd", "Pd", "Pd", "Pd", "Pd", "Pd", "Pd", "Pd", "Pd", "Pd", "Pd", "Pd", "Pd", "Pd", "Pd", "Pd", "Pd", "Pd", "Pd", "Pd", "Pd", "Pd", "Pd", "Pd", "Pd", "Pd", "Pd", "Pd", "Pd", "Pd", "Pd", "Pd", "Pd", "Pd", "Pd", "Pd", "Pd", "Pd", "Pd", "Pd", "Pd", "Pd", "Pd", "Pd", "Pd", "Pd", "Pd", "Pd", "Pd", "Pd", "Pd", "Pd", "Pd", "Pd", "C"], "cell": [[8.290332, 0.0, 0.0], [0.0, 8.290332, 0.0], [0.0, -0.829033, 21.45435]], "positions": [[0.711052, 4.816433, 16.141063], [2.077466, 0.800097, 17.357805], [0.705225, 3.060035, 17.98226], [2.077466, 5.449198, 18.426587], [0.696491, -0.615485, 19.168373], [2.077466, 1.686453, 19.931561], [0.69577, 4.051598, 20.484653], [2.077466, 6.346531, 21.105156], [0.697507, 1.143546, 0.401841], [2.077466, 3.462114, 1.017548], [0.69526, 5.807534, 1.580936], [2.077466, 8.104421, 2.33958], [0.696303, 2.057753, 3.037145], [2.077466, 4.438287, 3.551736], [0.696262, 6.679986, 4.148675], [2.077466, 2.576854, 5.312514], [2.077466, 7.142151, 15.634252], [0.717119, 1.249107, 15.067168], [2.077466, 3.461783, 14.281715], [0.717278, 5.789609, 13.622673], [2.077466, -0.162935, 13.042737], [0.698461, 2.120997, 12.362809], [2.077466, 4.428477, 11.666883], [0.698938, 6.733566, 11.041273], [2.077466, 0.739296, 10.421956], [0.696816, 3.041351, 9.750499], [2.077466, 5.342511, 9.069085], [0.695391, 7.639062, 8.444194], [2.077466, 1.663629, 7.838771], [0.69537, 3.99412, 7.12774], [2.077466, 6.239441, 6.440063], [0.695798, 0.310937, 5.859772], [3.44388, 4.816433, 16.141063], [4.826713, 0.860481, 17.389475], [3.449707, 3.060035, 17.98226], [4.841947, 5.448495, 18.421682], [3.458441, -0.615485, 19.168373], [4.838458, 1.692016, 19.953082], [3.459161, 4.051598, 20.484653], [4.841209, 6.352327, 21.100745], [3.457425, 1.143546, 0.401841], [4.840986, 3.462127, 1.027703], [3.459672, 5.807534, 1.580936], [4.840338, 8.104658, 2.340128], [3.458629, 2.057753, 3.037145], [4.840825, 4.440073, 3.555058], [3.45867, 6.679986, 4.148675], [4.839883, 2.579707, 5.313361], [4.813946, 7.108736, 15.759175], [3.437813, 1.249107, 15.067168], [4.826557, 3.463653, 14.287096], [3.437654, 5.789609, 13.622673], [4.817095, -0.162318, 13.051854], [3.456471, 2.120997, 12.362809], [4.834526, 4.428239, 11.678844], [3.455994, 6.733566, 11.041273], [4.842559, 0.739314, 10.417963], [3.458116, 3.041351, 9.750499], [4.83793, 5.344836, 9.076063], [3.459541, 7.639062, 8.444194], [4.841486, 1.667991, 7.837324], [3.459561, 3.99412, 7.12774], [4.840576, 6.240419, 6.440603], [3.459134, 0.310937, 5.859772], [6.222632, 4.761458, 16.157553], [7.61855, 0.860481, 17.389475], [6.222632, 3.058561, 18.022591], [7.603316, 5.448495, 18.421682], [6.222632, -0.605731, 19.158202], [7.606806, 1.692016, 19.953082], [6.222632, 4.057003, 20.502285], [7.604054, 6.352327, 21.100745], [6.222632, 1.143388, 0.404777], [7.604278, 3.462127, 1.027703], [6.222632, 5.811506, 1.585568], [7.604925, 8.104658, 2.340128], [6.222632, 2.055564, 3.041611], [7.604439, 4.440073, 3.555058], [6.222632, 6.679983, 4.150202], [7.60538, 2.579707, 5.313361], [7.631318, 7.108736, 15.759175], [6.222632, 1.279157, 15.088419], [7.618707, 3.463653, 14.287096], [6.222632, 5.773186, 13.631311], [7.628169, -0.162318, 13.051854], [6.222632, 2.142159, 12.349033], [7.610737, 4.428239, 11.678844], [6.222632, 6.72771, 11.018503], [7.602705, 0.739314, 10.417963], [6.222632, 3.050645, 9.752643], [7.607334, 5.344836, 9.076063], [6.222632, 7.641591, 8.435426], [7.603778, 1.667991, 7.837324], [6.222632, 3.996616, 7.130413], [7.604688, 6.240419, 6.440603], [6.222632, 0.314116, 5.855268], [6.222632, 7.658944, 14.428436]]}}, {"cell": "clean Σ5(100) twist boundary", "k_mesh": [4, 4, 2], "energy_eV": -698565.9906423743, "stress_GPa": [[2.1605, 0.0, -0.0], [0.0, 2.1605, -0.0], [-0.0, -0.0, -0.3227]], "total_site_moment_bohr_magnetons": 0.0, "start_made_by": "relaxation in the learned potential PET-OMat", "start_angstrom": {"symbols": ["Pd", "Pd", "Pd", "Pd", "Pd", "Pd", "Pd", "Pd", "Pd", "Pd", "Pd", "Pd", "Pd", "Pd", "Pd", "Pd", "Pd", "Pd", "Pd", "Pd", "Pd", "Pd", "Pd", "Pd", "Pd", "Pd", "Pd", "Pd", "Pd", "Pd", "Pd", "Pd", "Pd", "Pd", "Pd", "Pd", "Pd", "Pd", "Pd", "Pd", "Pd", "Pd", "Pd", "Pd", "Pd", "Pd", "Pd", "Pd", "Pd", "Pd", "Pd", "Pd", "Pd", "Pd", "Pd", "Pd", "Pd", "Pd", "Pd", "Pd", "Pd", "Pd", "Pd", "Pd", "Pd", "Pd", "Pd", "Pd", "Pd", "Pd", "Pd", "Pd", "Pd", "Pd", "Pd", "Pd", "Pd", "Pd", "Pd", "Pd", "Pd", "Pd", "Pd", "Pd", "Pd", "Pd", "Pd", "Pd", "Pd", "Pd", "Pd", "Pd", "Pd", "Pd", "Pd", "Pd", "Pd", "Pd", "Pd", "Pd"], "cell": [[8.290332, -2.763444, 0.0], [2.763444, 8.290332, 0.0], [0.0, 0.0, 20.149965]], "positions": [[8.56476, 2.975949, 16.29639], [3.108449, 2.921573, 16.29639], [2.983496, 5.668816, 16.29639], [0.290629, 0.087552, 16.29639], [8.57286, 0.150028, 16.052648], [9.954582, 4.295194, 18.255777], [4.441888, 4.322598, 18.193083], [7.218542, 1.517556, 18.193083], [1.636847, 1.545944, 18.193083], [1.650056, 4.267791, 18.193083], [0.291042, 0.158407, 0.010565], [8.57286, 0.150028, 0.010565], [8.564347, 2.905094, 0.010565], [3.037594, 2.921986, 0.010565], [3.054351, 5.668403, 0.010565], [1.636847, 1.545944, 1.978013], [1.650056, 4.267791, 1.978013], [9.954582, 4.295194, 1.915319], [4.441888, 4.322598, 1.978013], [7.218542, 1.517556, 1.978013], [3.108449, 2.921573, 3.874706], [2.983496, 5.668816, 3.874706], [5.817517, 2.850996, 3.874706], [8.57286, 0.150028, 4.118448], [8.56476, 2.975949, 3.874706], [8.25255, 2.039318, 13.949689], [2.171818, 3.233783, 13.949689], [9.954582, 4.295194, 14.193431], [6.683571, -0.170282, 13.949689], [0.602839, 1.024183, 13.949689], [1.945682, 5.154667, 12.052995], [4.146263, 3.435722, 12.052995], [6.331666, 1.813182, 12.052995], [8.57286, 0.150028, 11.990302], [8.050611, 4.013763, 12.052995], [6.626639, -0.1281, 10.085548], [0.560657, 0.967251, 10.085548], [8.294732, 2.09625, 10.085548], [2.22875, 3.191601, 10.085548], [9.954582, 4.295194, 10.085548], [8.57286, 0.150028, 8.180794], [2.523723, 1.250319, 8.118101], [1.945682, 5.154667, 8.118101], [4.146263, 3.435722, 8.118101], [6.331666, 1.813182, 8.118101], [2.171818, 3.233783, 6.221407], [9.954582, 4.295194, 5.977665], [6.683571, -0.170282, 6.221407], [0.602839, 1.024183, 6.221407], [8.25255, 2.039318, 6.221407], [3.037872, 0.212505, 16.29639], [8.635337, 5.685017, 16.29639], [5.74694, 0.141928, 16.29639], [5.817517, 2.850996, 16.29639], [5.809416, 5.676916, 16.052648], [4.427694, 1.53175, 18.255777], [7.205332, -1.20429, 18.193083], [4.455098, 7.044445, 18.193083], [7.163735, 4.309388, 18.193083], [4.4135, -1.259097, 18.193083], [5.81793, 2.921851, 0.010565], [5.809416, 5.676916, 0.010565], [3.037459, 0.14165, 0.010565], [8.564482, 5.68543, 0.010565], [5.817795, 0.141515, 0.010565], [7.163735, 4.309388, 1.978013], [4.4135, -1.259097, 1.978013], [4.427694, 1.53175, 1.915319], [7.205332, -1.20429, 1.978013], [4.455098, 7.044445, 1.978013], [8.635337, 5.685017, 3.874706], [5.74694, 0.141928, 3.874706], [0.290629, 0.087552, 3.874706], [5.809416, 5.676916, 4.118448], [3.037872, 0.212505, 3.874706], [2.725662, -0.724126, 13.949689], [7.698706, 5.997227, 13.949689], [4.427694, 1.53175, 14.193431], [3.920127, 5.356606, 13.949689], [6.129727, 3.787627, 13.949689], [4.709126, -0.372221, 12.052995], [6.909707, -2.091166, 12.052995], [3.568222, 7.34007, 12.052995], [5.809416, 5.676916, 11.990302], [2.523723, 1.250319, 12.052995], [3.863195, 5.398788, 10.085548], [6.087545, 3.730695, 10.085548], [2.767844, -0.667194, 10.085548], [7.755638, 5.955045, 10.085548], [4.427694, 1.53175, 10.085548], [5.809416, 5.676916, 8.180794], [8.050611, 4.013763, 8.118101], [4.709126, -0.372221, 8.118101], [6.909707, -2.091166, 8.118101], [3.568222, 7.34007, 8.118101], [7.698706, 5.997227, 6.221407], [4.427694, 1.53175, 5.977665], [3.920127, 5.356606, 6.221407], [6.129727, 3.787627, 6.221407], [2.725662, -0.724126, 6.221407]]}, "relaxed_by_dft_angstrom": {"symbols": ["Pd", "Pd", "Pd", "Pd", "Pd", "Pd", "Pd", "Pd", "Pd", "Pd", "Pd", "Pd", "Pd", "Pd", "Pd", "Pd", "Pd", "Pd", "Pd", "Pd", "Pd", "Pd", "Pd", "Pd", "Pd", "Pd", "Pd", "Pd", "Pd", "Pd", "Pd", "Pd", "Pd", "Pd", "Pd", "Pd", "Pd", "Pd", "Pd", "Pd", "Pd", "Pd", "Pd", "Pd", "Pd", "Pd", "Pd", "Pd", "Pd", "Pd", "Pd", "Pd", "Pd", "Pd", "Pd", "Pd", "Pd", "Pd", "Pd", "Pd", "Pd", "Pd", "Pd", "Pd", "Pd", "Pd", "Pd", "Pd", "Pd", "Pd", "Pd", "Pd", "Pd", "Pd", "Pd", "Pd", "Pd", "Pd", "Pd", "Pd", "Pd", "Pd", "Pd", "Pd", "Pd", "Pd", "Pd", "Pd", "Pd", "Pd", "Pd", "Pd", "Pd", "Pd", "Pd", "Pd", "Pd", "Pd", "Pd", "Pd"], "cell": [[8.290332, -2.763444, 0.0], [2.763444, 8.290332, 0.0], [0.0, 0.0, 20.149965]], "positions": [[8.561936, 2.984952, 16.293233], [3.117452, 2.924397, 16.293233], [2.974493, 5.665992, 16.293233], [0.293453, 0.078549, 16.293233], [8.57286, 0.150028, 16.050389], [9.954582, 4.295194, 18.257148], [4.439693, 4.324836, 18.194437], [7.22078, 1.519752, 18.194437], [1.634609, 1.543749, 18.194437], [1.652252, 4.265553, 18.194437], [0.287101, 0.160391, 0.010565], [8.57286, 0.150028, 0.010565], [8.568288, 2.90311, 0.010565], [3.03561, 2.918045, 0.010565], [3.056334, 5.672344, 0.010565], [1.634609, 1.543749, 1.976659], [1.652252, 4.265553, 1.976659], [9.954582, 4.295194, 1.913948], [4.439693, 4.324836, 1.976659], [7.22078, 1.519752, 1.976659], [3.117452, 2.924397, 3.877863], [2.974493, 5.665992, 3.877863], [5.820341, 2.841993, 3.877863], [8.57286, 0.150028, 4.120707], [8.561936, 2.984952, 3.877863], [8.244889, 2.03381, 13.952845], [2.16631, 3.241444, 13.952845], [9.954582, 4.295194, 14.19569], [6.689079, -0.177943, 13.952845], [0.6105, 1.029691, 13.952845], [1.948781, 5.15514, 12.051642], [4.143164, 3.435249, 12.051642], [6.331193, 1.816281, 12.051642], [8.57286, 0.150028, 11.988931], [8.051084, 4.010664, 12.051642], [6.627417, -0.123757, 10.085548], [0.556313, 0.968029, 10.085548], [8.299075, 2.095472, 10.085548], [2.227972, 3.187257, 10.085548], [9.954582, 4.295194, 10.085548], [8.57286, 0.150028, 8.182165], [2.524196, 1.24722, 8.119454], [1.948781, 5.15514, 8.119454], [4.143164, 3.435249, 8.119454], [6.331193, 1.816281, 8.119454], [2.16631, 3.241444, 6.21825], [9.954582, 4.295194, 5.975406], [6.689079, -0.177943, 6.21825], [0.6105, 1.029691, 6.21825], [8.244889, 2.03381, 6.21825], [3.035048, 0.221508, 16.293233], [8.64434, 5.687841, 16.293233], [5.737937, 0.139104, 16.293233], [5.820341, 2.841993, 16.293233], [5.809416, 5.676916, 16.050389], [4.427694, 1.53175, 18.257148], [7.203137, -1.202052, 18.194437], [4.457336, 7.04664, 18.194437], [7.161497, 4.307193, 18.194437], [4.415696, -1.261335, 18.194437], [5.813989, 2.923835, 0.010565], [5.809416, 5.676916, 0.010565], [3.0414, 0.139666, 0.010565], [8.562498, 5.681489, 0.010565], [5.819778, 0.145456, 0.010565], [7.161497, 4.307193, 1.976659], [4.415696, -1.261335, 1.976659], [4.427694, 1.53175, 1.913948], [7.203137, -1.202052, 1.976659], [4.457336, 7.04664, 1.976659], [8.64434, 5.687841, 3.877863], [5.737937, 0.139104, 3.877863], [0.293453, 0.078549, 3.877863], [5.809416, 5.676916, 4.120707], [3.035048, 0.221508, 3.877863], [2.718001, -0.729634, 13.952845], [7.693198, 6.004888, 13.952845], [4.427694, 1.53175, 14.19569], [3.925635, 5.348945, 13.952845], [6.137388, 3.793135, 13.952845], [4.712225, -0.371748, 12.051642], [6.906608, -2.091639, 12.051642], [3.567749, 7.343169, 12.051642], [5.809416, 5.676916, 11.988931], [2.524196, 1.24722, 12.051642], [3.863973, 5.403131, 10.085548], [6.083201, 3.731473, 10.085548], [2.772187, -0.667972, 10.085548], [7.75486, 5.950701, 10.085548], [4.427694, 1.53175, 10.085548], [5.809416, 5.676916, 8.182165], [8.051084, 4.010664, 8.119454], [4.712225, -0.371748, 8.119454], [6.906608, -2.091639, 8.119454], [3.567749, 7.343169, 8.119454], [7.693198, 6.004888, 6.21825], [4.427694, 1.53175, 5.975406], [3.925635, 5.348945, 6.21825], [6.137388, 3.793135, 6.21825], [2.718001, -0.729634, 6.21825]]}}, {"cell": "Σ5(100) twist boundary with one C", "site": "interstitial, 6 neighbours at 2.01–2.09 Å and the next at 3.50", "energy_from_the_grain_eV": -0.235, "k_mesh": [4, 4, 2], "energy_eV": -698817.4242447852, "stress_GPa": [[1.1784, 0.0, -0.0], [0.0, 1.1784, -0.0], [-0.0, -0.0, -1.2973]], "total_site_moment_bohr_magnetons": 0.0, "start_made_by": "relaxation in the learned potential PET-OMat", "start_angstrom": {"symbols": ["Pd", "Pd", "Pd", "Pd", "Pd", "Pd", "Pd", "Pd", "Pd", "Pd", "Pd", "Pd", "Pd", "Pd", "Pd", "Pd", "Pd", "Pd", "Pd", "Pd", "Pd", "Pd", "Pd", "Pd", "Pd", "Pd", "Pd", "Pd", "Pd", "Pd", "Pd", "Pd", "Pd", "Pd", "Pd", "Pd", "Pd", "Pd", "Pd", "Pd", "Pd", "Pd", "Pd", "Pd", "Pd", "Pd", "Pd", "Pd", "Pd", "Pd", "Pd", "Pd", "Pd", "Pd", "Pd", "Pd", "Pd", "Pd", "Pd", "Pd", "Pd", "Pd", "Pd", "Pd", "Pd", "Pd", "Pd", "Pd", "Pd", "Pd", "Pd", "Pd", "Pd", "Pd", "Pd", "Pd", "Pd", "Pd", "Pd", "Pd", "Pd", "Pd", "Pd", "Pd", "Pd", "Pd", "Pd", "Pd", "Pd", "Pd", "Pd", "Pd", "Pd", "Pd", "Pd", "Pd", "Pd", "Pd", "Pd", "Pd", "C"], "cell": [[8.290332, -2.763444, 0.0], [2.763444, 8.290332, 0.0], [0.0, 0.0, 20.149965]], "positions": [[8.560072, 2.98998, 16.288483], [3.121167, 2.925598, 16.290942], [2.973845, 5.665452, 16.288483], [0.298373, 0.079225, 16.288483], [8.574388, 0.15288, 16.047402], [9.95611, 4.298046, 18.239868], [4.441302, 4.323757, 18.187264], [7.218377, 1.522523, 18.187264], [1.640068, 1.546681, 18.187264], [1.651428, 4.265997, 18.179386], [0.287197, 0.163646, -0.016029], [8.574388, 0.15288, -0.01109], [8.571248, 2.905558, -0.016029], [3.042665, 2.92246, 0.006602], [3.058266, 5.676628, -0.016029], [1.606446, 1.565581, 1.958907], [1.680391, 4.277847, 1.951931], [9.95611, 4.298046, 1.884174], [4.460201, 4.357378, 1.958907], [7.251999, 1.503623, 1.958907], [3.095626, 3.017433, 3.912205], [3.023157, 5.741183, 3.859405], [5.912053, 2.868199, 3.912205], [8.574388, 0.15288, 4.123586], [8.635803, 2.940668, 3.859405], [8.244279, 2.034049, 13.956734], [2.167696, 3.245197, 13.957766], [9.95611, 4.298046, 14.202949], [6.690749, -0.175993, 13.957766], [0.614166, 1.035155, 13.956734], [1.949894, 5.157757, 12.066887], [4.144197, 3.436101, 12.062013], [6.330721, 1.819628, 12.062013], [8.574388, 0.15288, 11.999559], [8.052378, 4.013931, 12.066887], [6.629704, -0.118354, 10.101692], [0.559549, 0.965398, 10.110504], [8.298894, 2.103806, 10.110504], [2.228741, 3.187558, 10.101692], [9.95611, 4.298046, 10.109893], [8.574388, 0.15288, 8.221881], [2.52311, 1.236241, 8.137324], [1.934413, 5.164553, 8.146759], [4.130861, 3.440714, 8.137324], [6.335335, 1.832963, 8.137324], [2.10679, 3.251743, 6.273875], [9.95611, 4.298046, 5.983689], [6.751655, -0.182539, 6.273875], [0.638429, 0.996874, 6.224084], [8.220016, 2.07233, 6.224084], [3.038226, 0.226547, 16.290942], [8.648044, 5.694085, 16.288483], [5.737278, 0.143606, 16.290942], [5.820219, 2.842657, 16.290942], [5.810944, 5.679768, 16.047402], [4.429222, 1.534602, 18.254632], [7.207017, -1.196793, 18.179386], [4.461271, 7.04714, 18.179386], [7.160618, 4.312396, 18.179386], [4.417143, -1.254552, 18.187264], [5.81708, 2.92116, 0.006602], [5.810944, 5.679768, -0.01109], [3.041364, 0.148044, 0.006602], [8.563622, 5.682908, -0.016029], [5.815779, 0.146744, 0.006602], [7.172467, 4.283434, 1.951931], [4.398243, -1.288174, 1.958907], [4.429222, 1.534602, 1.929377], [7.178054, -1.208643, 1.951931], [4.449422, 7.076103, 1.951931], [8.598732, 5.618354, 3.859405], [5.762819, 0.051771, 3.912205], [0.222642, 0.128537, 3.859405], [5.810944, 5.679768, 4.123586], [2.946391, 0.201005, 3.912205], [2.718627, -0.726925, 13.957766], [7.692114, 6.009877, 13.956734], [4.429222, 1.534602, 14.199148], [3.929775, 5.349659, 13.956734], [6.139818, 3.796129, 13.957766], [4.714248, -0.366896, 12.062013], [6.908551, -2.088553, 12.066887], [3.569511, 7.345605, 12.066887], [5.810944, 5.679768, 11.999559], [2.527724, 1.249576, 12.062013], [3.860019, 5.404274, 10.110504], [6.082178, 3.735083, 10.101692], [2.776266, -0.665879, 10.101692], [7.76187, 5.955261, 10.110504], [4.429222, 1.534602, 10.097979], [5.810944, 5.679768, 8.221881], [8.059173, 4.029411, 8.146759], [4.727584, -0.37151, 8.137324], [6.924031, -2.095349, 8.146759], [3.562716, 7.330125, 8.146759], [7.730394, 6.034141, 6.224084], [4.429222, 1.534602, 6.012487], [3.891494, 5.325395, 6.224084], [6.146363, 3.857035, 6.273875], [2.712081, -0.78783, 6.273875], [4.429222, 1.534602, 3.995298]]}, "relaxed_by_dft_angstrom": {"symbols": ["Pd", "Pd", "Pd", "Pd", "Pd", "Pd", "Pd", "Pd", "Pd", "Pd", "Pd", "Pd", "Pd", "Pd", "Pd", "Pd", "Pd", "Pd", "Pd", "Pd", "Pd", "Pd", "Pd", "Pd", "Pd", "Pd", "Pd", "Pd", "Pd", "Pd", "Pd", "Pd", "Pd", "Pd", "Pd", "Pd", "Pd", "Pd", "Pd", "Pd", "Pd", "Pd", "Pd", "Pd", "Pd", "Pd", "Pd", "Pd", "Pd", "Pd", "Pd", "Pd", "Pd", "Pd", "Pd", "Pd", "Pd", "Pd", "Pd", "Pd", "Pd", "Pd", "Pd", "Pd", "Pd", "Pd", "Pd", "Pd", "Pd", "Pd", "Pd", "Pd", "Pd", "Pd", "Pd", "Pd", "Pd", "Pd", "Pd", "Pd", "Pd", "Pd", "Pd", "Pd", "Pd", "Pd", "Pd", "Pd", "Pd", "Pd", "Pd", "Pd", "Pd", "Pd", "Pd", "Pd", "Pd", "Pd", "Pd", "Pd", "C"], "cell": [[8.290332, -2.763444, 0.0], [2.763444, 8.290332, 0.0], [0.0, 0.0, 20.149965]], "positions": [[8.557313, 2.991443, 16.28647], [3.118697, 2.922383, 16.291417], [2.972381, 5.662693, 16.28647], [0.301132, 0.077761, 16.28647], [8.574388, 0.15288, 16.047629], [9.95611, 4.298046, 18.234004], [4.439697, 4.321879, 18.185683], [7.216499, 1.524127, 18.185683], [1.641945, 1.545077, 18.185683], [1.648581, 4.266289, 18.175561], [0.28709, 0.161093, -0.020594], [8.574388, 0.15288, -0.01828], [8.571355, 2.908111, -0.020594], [3.040236, 2.923225, 0.001915], [3.055714, 5.676735, -0.020594], [1.602854, 1.563585, 1.952585], [1.676703, 4.28032, 1.947792], [9.95611, 4.298046, 1.887556], [4.458205, 4.36097, 1.952585], [7.255591, 1.50562, 1.952585], [3.07959, 3.013523, 3.902177], [3.03129, 5.742305, 3.863937], [5.908143, 2.884235, 3.902177], [8.574388, 0.15288, 4.128442], [8.636925, 2.932535, 3.863937], [8.245627, 2.032889, 13.956397], [2.169449, 3.244088, 13.957575], [9.95611, 4.298046, 14.203313], [6.688995, -0.174884, 13.957575], [0.612818, 1.036315, 13.956397], [1.950434, 5.158665, 12.068876], [4.143933, 3.435813, 12.06205], [6.330433, 1.819891, 12.06205], [8.574388, 0.15288, 12.001671], [8.053286, 4.013391, 12.068876], [6.631411, -0.120096, 10.104467], [0.559618, 0.966213, 10.112218], [8.298826, 2.102991, 10.112218], [2.227033, 3.1893, 10.104467], [9.95611, 4.298046, 10.11212], [8.574388, 0.15288, 8.219361], [2.520322, 1.2417, 8.143784], [1.936731, 5.164847, 8.150684], [4.136321, 3.443502, 8.143784], [6.338122, 1.827504, 8.143784], [2.120459, 3.251416, 6.277383], [9.95611, 4.298046, 5.984571], [6.737986, -0.182212, 6.277383], [0.630893, 0.999812, 6.232187], [8.227551, 2.069392, 6.232187], [3.041441, 0.224077, 16.291417], [8.649507, 5.696843, 16.28647], [5.739748, 0.146821, 16.291417], [5.817004, 2.845128, 16.291417], [5.810944, 5.679768, 16.047629], [4.429222, 1.534602, 18.254196], [7.209864, -1.197084, 18.175561], [4.46098, 7.044292, 18.175561], [7.160909, 4.315244, 18.175561], [4.418748, -1.252675, 18.185683], [5.817845, 2.923588, 0.001915], [5.810944, 5.679768, -0.01828], [3.0406, 0.145616, 0.001915], [8.566175, 5.682801, -0.020594], [5.818208, 0.145979, 0.001915], [7.17494, 4.287121, 1.947792], [4.40024, -1.291766, 1.952585], [4.429222, 1.534602, 1.924263], [7.181742, -1.211116, 1.947792], [4.446948, 7.072415, 1.947792], [8.590599, 5.617231, 3.863937], [5.778855, 0.055681, 3.902177], [0.221519, 0.136669, 3.863937], [5.810944, 5.679768, 4.128442], [2.950302, 0.18497, 3.902177], [2.719736, -0.725171, 13.957575], [7.690954, 6.00853, 13.956397], [4.429222, 1.534602, 14.19776], [3.930935, 5.351007, 13.956397], [6.138708, 3.794375, 13.957575], [4.714511, -0.366609, 12.06205], [6.908011, -2.089461, 12.068876], [3.568603, 7.346145, 12.068876], [5.810944, 5.679768, 12.001671], [2.528011, 1.249313, 12.06205], [3.860834, 5.404206, 10.112218], [6.08392, 3.736791, 10.104467], [2.774524, -0.667587, 10.104467], [7.761055, 5.95533, 10.112218], [4.429222, 1.534602, 10.097504], [5.810944, 5.679768, 8.219361], [8.059467, 4.027094, 8.150684], [4.722124, -0.374298, 8.143784], [6.921714, -2.095643, 8.150684], [3.562422, 7.332442, 8.150684], [7.727456, 6.026605, 6.232187], [4.429222, 1.534602, 6.026091], [3.894432, 5.332931, 6.232187], [6.146036, 3.843366, 6.277383], [2.712409, -0.774161, 6.277383], [4.429222, 1.534602, 4.009822]]}}, {"cell": "Σ5(100) twist boundary with one C", "site": "interstitial, 6 neighbours at 2.00–2.11 Å and the next at 3.41", "energy_from_the_grain_eV": -0.164, "k_mesh": [4, 4, 2], "energy_eV": -698817.3560136432, "stress_GPa": [[1.1754, 0.0, -0.0], [0.0, 1.1754, 0.0], [-0.0, 0.0, -1.2382]], "total_site_moment_bohr_magnetons": 0.0, "start_made_by": "relaxation in the learned potential PET-OMat", "start_angstrom": {"symbols": ["Pd", "Pd", "Pd", "Pd", "Pd", "Pd", "Pd", "Pd", "Pd", "Pd", "Pd", "Pd", "Pd", "Pd", "Pd", "Pd", "Pd", "Pd", "Pd", "Pd", "Pd", "Pd", "Pd", "Pd", "Pd", "Pd", "Pd", "Pd", "Pd", "Pd", "Pd", "Pd", "Pd", "Pd", "Pd", "Pd", "Pd", "Pd", "Pd", "Pd", "Pd", "Pd", "Pd", "Pd", "Pd", "Pd", "Pd", "Pd", "Pd", "Pd", "Pd", "Pd", "Pd", "Pd", "Pd", "Pd", "Pd", "Pd", "Pd", "Pd", "Pd", "Pd", "Pd", "Pd", "Pd", "Pd", "Pd", "Pd", "Pd", "Pd", "Pd", "Pd", "Pd", "Pd", "Pd", "Pd", "Pd", "Pd", "Pd", "Pd", "Pd", "Pd", "Pd", "Pd", "Pd", "Pd", "Pd", "Pd", "Pd", "Pd", "Pd", "Pd", "Pd", "Pd", "Pd", "Pd", "Pd", "Pd", "Pd", "Pd", "C"], "cell": [[8.290332, -2.763444, 0.0], [2.763444, 8.290332, 0.0], [0.0, 0.0, 20.149965]], "positions": [[8.560526, 2.993536, 16.32714], [3.120907, 2.92451, 16.305279], [2.970288, 5.665905, 16.32714], [0.297919, 0.075668, 16.32714], [8.574389, 0.15288, 16.090494], [9.956111, 4.298046, 18.283182], [4.439018, 4.321794, 18.211424], [7.216415, 1.524806, 18.211424], [1.64203, 1.544398, 18.211424], [1.649763, 4.266213, 18.217307], [0.292801, 0.16214, 0.024128], [8.574389, 0.15288, 0.02271], [8.565644, 2.907064, 0.024128], [3.03703, 2.918671, 0.02285], [3.056759, 5.671024, 0.024128], [1.637681, 1.546374, 1.982936], [1.651662, 4.266549, 1.981333], [9.956111, 4.298046, 1.916571], [4.440995, 4.326144, 1.982936], [7.220764, 1.52283, 1.982936], [3.120015, 2.927463, 3.878505], [2.972656, 5.667264, 3.872371], [5.822083, 2.84381, 3.878505], [8.574389, 0.15288, 4.120116], [8.561884, 2.991168, 3.872371], [8.242364, 2.063511, 13.983967], [2.112926, 3.270759, 13.994306], [9.956111, 4.298046, 14.216343], [6.745519, -0.201555, 13.994306], [0.616081, 1.005693, 13.983967], [1.917068, 5.159068, 12.053549], [4.121328, 3.498516, 12.059444], [6.393136, 1.842497, 12.059444], [8.574389, 0.15288, 11.995507], [8.053688, 4.046757, 12.053549], [6.663567, -0.139057, 10.05831], [0.562947, 0.958412, 10.069201], [8.295497, 2.110792, 10.069201], [2.194878, 3.20826, 10.05831], [9.956111, 4.298046, 10.074988], [8.574389, 0.15288, 8.159091], [2.525197, 1.246595, 8.116181], [1.950434, 5.164372, 8.095547], [4.141216, 3.438628, 8.116181], [6.333248, 1.822609, 8.116181], [2.171715, 3.242141, 6.214616], [9.956111, 4.298046, 5.958221], [6.68673, -0.172937, 6.214616], [0.612444, 1.036312, 6.202452], [8.246002, 2.032892, 6.202452], [3.039315, 0.226287, 16.305279], [8.651601, 5.693631, 16.32714], [5.737538, 0.144694, 16.305279], [5.81913, 2.842917, 16.305279], [5.810945, 5.679768, 16.090494], [4.429223, 1.534602, 18.271179], [7.208682, -1.197009, 18.217307], [4.461055, 7.045474, 18.217307], [7.160834, 4.314062, 18.217307], [4.419427, -1.25259, 18.211424], [5.813292, 2.926794, 0.02285], [5.810945, 5.679768, 0.02271], [3.045153, 0.14241, 0.02285], [8.565129, 5.688512, 0.024128], [5.821414, 0.150533, 0.02285], [7.161169, 4.312162, 1.981333], [4.41745, -1.25694, 1.982936], [4.429223, 1.534602, 1.921207], [7.206783, -1.197345, 1.981333], [4.46072, 7.047374, 1.981333], [8.649233, 5.692272, 3.872371], [5.73843, 0.141741, 3.878505], [0.296561, 0.078036, 3.872371], [5.810945, 5.679768, 4.120116], [3.036362, 0.225394, 3.878505], [2.693065, -0.781694, 13.994306], [7.721576, 6.011793, 13.983967], [4.429223, 1.534602, 14.191585], [3.900313, 5.347743, 13.983967], [6.16538, 3.850898, 13.994306], [4.737117, -0.429312, 12.059444], [6.941377, -2.089864, 12.053549], [3.568201, 7.312779, 12.053549], [5.810945, 5.679768, 11.995507], [2.465309, 1.226707, 12.059444], [3.853032, 5.400876, 10.069201], [6.102881, 3.768947, 10.05831], [2.755563, -0.699743, 10.05831], [7.768857, 5.958659, 10.069201], [4.429223, 1.534602, 10.07946], [5.810945, 5.679768, 8.159091], [8.058993, 4.01339, 8.095547], [4.717229, -0.369424, 8.116181], [6.908011, -2.095168, 8.095547], [3.562896, 7.346146, 8.095547], [7.690957, 6.008155, 6.202452], [4.429223, 1.534602, 5.974771], [3.930932, 5.351381, 6.202452], [6.136761, 3.79211, 6.214616], [2.721684, -0.722906, 6.214616], [4.429223, 1.534602, 12.157145]]}, "relaxed_by_dft_angstrom": {"symbols": ["Pd", "Pd", "Pd", "Pd", "Pd", "Pd", "Pd", "Pd", "Pd", "Pd", "Pd", "Pd", "Pd", "Pd", "Pd", "Pd", "Pd", "Pd", "Pd", "Pd", "Pd", "Pd", "Pd", "Pd", "Pd", "Pd", "Pd", "Pd", "Pd", "Pd", "Pd", "Pd", "Pd", "Pd", "Pd", "Pd", "Pd", "Pd", "Pd", "Pd", "Pd", "Pd", "Pd", "Pd", "Pd", "Pd", "Pd", "Pd", "Pd", "Pd", "Pd", "Pd", "Pd", "Pd", "Pd", "Pd", "Pd", "Pd", "Pd", "Pd", "Pd", "Pd", "Pd", "Pd", "Pd", "Pd", "Pd", "Pd", "Pd", "Pd", "Pd", "Pd", "Pd", "Pd", "Pd", "Pd", "Pd", "Pd", "Pd", "Pd", "Pd", "Pd", "Pd", "Pd", "Pd", "Pd", "Pd", "Pd", "Pd", "Pd", "Pd", "Pd", "Pd", "Pd", "Pd", "Pd", "Pd", "Pd", "Pd", "Pd", "C"], "cell": [[8.290332, -2.763444, 0.0], [2.763444, 8.290332, 0.0], [0.0, 0.0, 20.149965]], "positions": [[8.560537, 2.994107, 16.330433], [3.114821, 2.926328, 16.312648], [2.969718, 5.665916, 16.330433], [0.297908, 0.075097, 16.330433], [8.574389, 0.15288, 16.08992], [9.956111, 4.298046, 18.284952], [4.438772, 4.321051, 18.212261], [7.215672, 1.525052, 18.212261], [1.642773, 1.544152, 18.212261], [1.647186, 4.267282, 18.219054], [0.29465, 0.161253, 0.025041], [8.574389, 0.15288, 0.022592], [8.563796, 2.907951, 0.025041], [3.037346, 2.918062, 0.023367], [3.055874, 5.669175, 0.025041], [1.638224, 1.546095, 1.983217], [1.650681, 4.265815, 1.980451], [9.956111, 4.298046, 1.91523], [4.440715, 4.325601, 1.983217], [7.220221, 1.523109, 1.983217], [3.119244, 2.926976, 3.878021], [2.97288, 5.66763, 3.869962], [5.821597, 2.844581, 3.878021], [8.574389, 0.15288, 4.118196], [8.56225, 2.990945, 3.869962], [8.249258, 2.064285, 13.988521], [2.118949, 3.268756, 13.992152], [9.956111, 4.298046, 14.215655], [6.739496, -0.199552, 13.992152], [0.609187, 1.004919, 13.988521], [1.915371, 5.160447, 12.054728], [4.122522, 3.502016, 12.057189], [6.396637, 1.841303, 12.057189], [8.574389, 0.15288, 11.999251], [8.055068, 4.048453, 12.054728], [6.667045, -0.140419, 10.053308], [0.563589, 0.956559, 10.066297], [8.294856, 2.112645, 10.066297], [2.1914, 3.209623, 10.053308], [9.956111, 4.298046, 10.073963], [8.574389, 0.15288, 8.155186], [2.525157, 1.24619, 8.110906], [1.950351, 5.165279, 8.090946], [4.140811, 3.438667, 8.110906], [6.333288, 1.823014, 8.110906], [2.169741, 3.239909, 6.213073], [9.956111, 4.298046, 5.955967], [6.688704, -0.170705, 6.213073], [0.611836, 1.034638, 6.200439], [8.246609, 2.034566, 6.200439], [3.037496, 0.220201, 16.312648], [8.652171, 5.69362, 16.330433], [5.743624, 0.142876, 16.312648], [5.820949, 2.849003, 16.312648], [5.810945, 5.679768, 16.08992], [4.429223, 1.534602, 18.269037], [7.211259, -1.198078, 18.219054], [4.459987, 7.042897, 18.219054], [7.161902, 4.316639, 18.219054], [4.419673, -1.251847, 18.212261], [5.812683, 2.926479, 0.023367], [5.810945, 5.679768, 0.022592], [3.045762, 0.142725, 0.023367], [8.566015, 5.690361, 0.025041], [5.821099, 0.151142, 0.023367], [7.160436, 4.313144, 1.980451], [4.41773, -1.256397, 1.983217], [4.429223, 1.534602, 1.921336], [7.207764, -1.196611, 1.980451], [4.461454, 7.046392, 1.980451], [8.64901, 5.691906, 3.869962], [5.739201, 0.142228, 3.878021], [0.296195, 0.078259, 3.869962], [5.810945, 5.679768, 4.118196], [3.036848, 0.224623, 3.878021], [2.695069, -0.775671, 13.992152], [7.72235, 6.004898, 13.988521], [4.429223, 1.534602, 14.212205], [3.899539, 5.354637, 13.988521], [6.163376, 3.844875, 13.992152], [4.735923, -0.432812, 12.057189], [6.943074, -2.091243, 12.054728], [3.566822, 7.311083, 12.054728], [5.810945, 5.679768, 11.999251], [2.461808, 1.227901, 12.057189], [3.85118, 5.400236, 10.066297], [6.104243, 3.772425, 10.053308], [2.754202, -0.703221, 10.053308], [7.770709, 5.9593, 10.066297], [4.429223, 1.534602, 10.078195], [5.810945, 5.679768, 8.155186], [8.059899, 4.013473, 8.090946], [4.717634, -0.369463, 8.110906], [6.908094, -2.096075, 8.090946], [3.56199, 7.346063, 8.090946], [7.69263, 6.007547, 6.200439], [4.429223, 1.534602, 5.972636], [3.929259, 5.351989, 6.200439], [6.13453, 3.794084, 6.213073], [2.723915, -0.72488, 6.213073], [4.429223, 1.534602, 12.186345]]}}, {"cell": "Σ5(100) twist boundary with one C", "site": "interstitial, with like sites only 2.76 Å apart, 6 neighbours at 2.01–2.02 Å and the next at 3.41", "energy_from_the_grain_eV": -0.075, "k_mesh": [4, 4, 2], "energy_eV": -698817.2604955252, "stress_GPa": [[1.1692, 0.0032, -0.0], [0.0032, 1.2055, -0.0], [-0.0, -0.0, -1.3655]], "total_site_moment_bohr_magnetons": 0.0, "start_made_by": "relaxation in the learned potential PET-OMat", "start_angstrom": {"symbols": ["Pd", "Pd", "Pd", "Pd", "Pd", "Pd", "Pd", "Pd", "Pd", "Pd", "Pd", "Pd", "Pd", "Pd", "Pd", "Pd", "Pd", "Pd", "Pd", "Pd", "Pd", "Pd", "Pd", "Pd", "Pd", "Pd", "Pd", "Pd", "Pd", "Pd", "Pd", "Pd", "Pd", "Pd", "Pd", "Pd", "Pd", "Pd", "Pd", "Pd", "Pd", "Pd", "Pd", "Pd", "Pd", "Pd", "Pd", "Pd", "Pd", "Pd", "Pd", "Pd", "Pd", "Pd", "Pd", "Pd", "Pd", "Pd", "Pd", "Pd", "Pd", "Pd", "Pd", "Pd", "Pd", "Pd", "Pd", "Pd", "Pd", "Pd", "Pd", "Pd", "Pd", "Pd", "Pd", "Pd", "Pd", "Pd", "Pd", "Pd", "Pd", "Pd", "Pd", "Pd", "Pd", "Pd", "Pd", "Pd", "Pd", "Pd", "Pd", "Pd", "Pd", "Pd", "Pd", "Pd", "Pd", "Pd", "Pd", "Pd", "C"], "cell": [[8.290332, -2.763444, 0.0], [2.763444, 8.290332, 0.0], [0.0, 0.0, 20.149965]], "positions": [[8.565419, 2.988605, 16.317623], [3.121318, 2.925206, 16.306275], [2.975456, 5.663587, 16.311644], [0.298924, 0.07615, 16.317012], [8.573443, 0.15078, 16.077236], [9.958582, 4.294529, 18.270833], [4.443348, 4.323662, 18.202835], [7.223436, 1.521013, 18.207391], [1.638932, 1.544544, 18.207057], [1.655859, 4.26433, 18.20658], [0.291616, 0.159444, 0.014738], [8.576906, 0.150653, 0.014738], [8.571255, 2.903647, 0.014738], [3.040161, 2.918629, 0.014738], [3.059993, 5.669998, 0.014738], [1.638932, 1.544544, 1.972385], [1.655859, 4.26433, 1.972862], [9.958582, 4.294529, 1.908609], [4.443348, 4.323662, 1.976607], [7.223436, 1.521013, 1.972051], [3.121318, 2.925206, 3.873166], [2.975456, 5.663587, 3.867798], [5.823848, 2.84023, 3.873173], [8.573443, 0.15078, 4.102205], [8.565419, 2.988605, 3.861818], [8.244082, 2.036725, 13.9876], [2.156736, 3.239975, 13.973961], [9.950139, 4.30508, 14.227655], [6.692204, -0.180191, 13.986196], [0.600533, 1.031805, 13.985177], [1.916942, 5.175593, 12.090968], [4.15249, 3.431848, 12.104036], [6.368258, 1.805095, 12.086607], [8.575804, 0.14094, 12.017657], [8.045916, 4.03057, 12.075042], [6.65733, -0.119581, 10.089721], [0.553922, 0.948868, 10.089721], [8.300939, 2.097273, 10.089721], [2.179019, 3.175169, 10.089721], [9.92673, 4.30239, 10.089721], [8.575804, 0.14094, 8.161786], [2.507235, 1.22032, 8.091902], [1.916942, 5.175593, 8.088473], [4.15249, 3.431848, 8.075405], [6.368258, 1.805095, 8.092835], [2.156736, 3.239975, 6.20548], [9.950139, 4.30508, 5.951786], [6.692204, -0.180191, 6.193244], [0.600533, 1.031805, 6.194264], [8.244082, 2.036725, 6.191841], [3.039495, 0.225028, 16.316567], [8.649404, 5.690146, 16.317495], [5.739496, 0.139539, 16.318041], [5.823848, 2.84023, 16.306268], [5.809304, 5.678334, 16.068168], [4.431167, 1.533895, 18.269545], [7.207709, -1.201781, 18.209699], [4.46088, 7.043982, 18.207154], [7.162557, 4.308059, 18.20577], [4.417482, -1.261703, 18.208021], [5.8175, 2.924763, 0.014738], [5.811658, 5.675418, 0.014738], [3.044551, 0.139719, 0.014738], [8.565306, 5.681583, 0.014738], [5.822775, 0.14592, 0.014738], [7.162557, 4.308059, 1.973672], [4.417482, -1.261703, 1.971421], [4.431167, 1.533895, 1.909897], [7.207709, -1.201781, 1.969742], [4.46088, 7.043982, 1.972287], [8.649404, 5.690146, 3.861947], [5.739496, 0.139539, 3.861401], [0.298924, 0.07615, 3.86243], [5.809304, 5.678334, 4.111273], [3.039495, 0.225028, 3.862875], [2.713571, -0.72428, 13.986173], [7.700446, 6.017781, 13.985276], [4.43244, 1.528922, 14.217318], [3.920272, 5.363581, 13.972055], [6.148186, 3.807235, 13.975689], [4.724313, -0.358465, 12.080327], [6.904588, -2.083373, 12.066983], [3.551313, 7.344819, 12.076725], [5.825756, 5.720514, 12.025687], [2.507235, 1.22032, 12.08754], [3.845327, 5.450423, 10.089721], [6.13367, 3.761739, 10.089721], [2.768405, -0.661627, 10.089721], [7.754936, 5.989731, 10.089721], [4.449972, 1.485109, 10.089721], [5.825756, 5.720514, 8.153756], [8.045916, 4.03057, 8.1044], [4.724313, -0.358465, 8.099115], [6.904588, -2.083373, 8.112459], [3.551313, 7.344819, 8.102716], [7.700446, 6.017781, 6.194165], [4.43244, 1.528922, 5.962124], [3.920272, 5.363581, 6.207386], [6.148186, 3.807235, 6.203752], [2.713571, -0.72428, 6.193268], [4.157082, 3.469117, 10.089721]]}, "relaxed_by_dft_angstrom": {"symbols": ["Pd", "Pd", "Pd", "Pd", "Pd", "Pd", "Pd", "Pd", "Pd", "Pd", "Pd", "Pd", "Pd", "Pd", "Pd", "Pd", "Pd", "Pd", "Pd", "Pd", "Pd", "Pd", "Pd", "Pd", "Pd", "Pd", "Pd", "Pd", "Pd", "Pd", "Pd", "Pd", "Pd", "Pd", "Pd", "Pd", "Pd", "Pd", "Pd", "Pd", "Pd", "Pd", "Pd", "Pd", "Pd", "Pd", "Pd", "Pd", "Pd", "Pd", "Pd", "Pd", "Pd", "Pd", "Pd", "Pd", "Pd", "Pd", "Pd", "Pd", "Pd", "Pd", "Pd", "Pd", "Pd", "Pd", "Pd", "Pd", "Pd", "Pd", "Pd", "Pd", "Pd", "Pd", "Pd", "Pd", "Pd", "Pd", "Pd", "Pd", "Pd", "Pd", "Pd", "Pd", "Pd", "Pd", "Pd", "Pd", "Pd", "Pd", "Pd", "Pd", "Pd", "Pd", "Pd", "Pd", "Pd", "Pd", "Pd", "Pd", "C"], "cell": [[8.290332, -2.763444, 0.0], [2.763444, 8.290332, 0.0], [0.0, 0.0, 20.149965]], "positions": [[8.566634, 2.987643, 16.320653], [3.120189, 2.926023, 16.306807], [2.973982, 5.662056, 16.31409], [0.296891, 0.075306, 16.320794], [8.572696, 0.149752, 16.08381], [9.957584, 4.294528, 18.272265], [4.443159, 4.32388, 18.203376], [7.223342, 1.521862, 18.20869], [1.639048, 1.544326, 18.207588], [1.655631, 4.263641, 18.208661], [0.291757, 0.158444, 0.014738], [8.576963, 0.150063, 0.014738], [8.570002, 2.904873, 0.014738], [3.040536, 2.91851, 0.014738], [3.059899, 5.669364, 0.014738], [1.639048, 1.544326, 1.971853], [1.655631, 4.263641, 1.970781], [9.957584, 4.294528, 1.907177], [4.443159, 4.32388, 1.976066], [7.223342, 1.521862, 1.970752], [3.120189, 2.926023, 3.872634], [2.973982, 5.662056, 3.865351], [5.825906, 2.841349, 3.868943], [8.572696, 0.149752, 4.095632], [8.566634, 2.987643, 3.858789], [8.242906, 2.035853, 13.992291], [2.153332, 3.237585, 13.977368], [9.951401, 4.306507, 14.230574], [6.69224, -0.182122, 13.99106], [0.601764, 1.029577, 13.99001], [1.913692, 5.175982, 12.095562], [4.156335, 3.433319, 12.110797], [6.37224, 1.80428, 12.09192], [8.57276, 0.140081, 12.023124], [8.048593, 4.032053, 12.080373], [6.660967, -0.120061, 10.089721], [0.551874, 0.94465, 10.089721], [8.299452, 2.098629, 10.089721], [2.174926, 3.1709, 10.089721], [9.921165, 4.302887, 10.089721], [8.57276, 0.140081, 8.156318], [2.505644, 1.217623, 8.089697], [1.913692, 5.175982, 8.083879], [4.156335, 3.433319, 8.068645], [6.37224, 1.80428, 8.087522], [2.153332, 3.237585, 6.202074], [9.951401, 4.306507, 5.948867], [6.69224, -0.182122, 6.188382], [0.601764, 1.029577, 6.189432], [8.242906, 2.035853, 6.18715], [3.037369, 0.22619, 16.316268], [8.648064, 5.690701, 16.320722], [5.739391, 0.140354, 16.319896], [5.825906, 2.841349, 16.310498], [5.809082, 5.679331, 16.069531], [4.430865, 1.534361, 18.268055], [7.2069, -1.201399, 18.211696], [4.460466, 7.043747, 18.207487], [7.162123, 4.310136, 18.206936], [4.415758, -1.26024, 18.208086], [5.817101, 2.925204, 0.014738], [5.810828, 5.676818, 0.014738], [3.044116, 0.141153, 0.014738], [8.564618, 5.683906, 0.014738], [5.821473, 0.147529, 0.014738], [7.162123, 4.310136, 1.972505], [4.415758, -1.26024, 1.971356], [4.430865, 1.534361, 1.911386], [7.2069, -1.201399, 1.967746], [4.460466, 7.043747, 1.971954], [8.648064, 5.690701, 3.85872], [5.739391, 0.140354, 3.859546], [0.296891, 0.075306, 3.858648], [5.809082, 5.679331, 4.10991], [3.037369, 0.22619, 3.863174], [2.719852, -0.725237, 13.986341], [7.701838, 6.013571, 13.988418], [4.434361, 1.528934, 14.21929], [3.918888, 5.369226, 13.97636], [6.145716, 3.807259, 13.98137], [4.726664, -0.360664, 12.083569], [6.905826, -2.084013, 12.069027], [3.551033, 7.345284, 12.079336], [5.827316, 5.721552, 12.028011], [2.505644, 1.217623, 12.089745], [3.839858, 5.451157, 10.089721], [6.142749, 3.765475, 10.089721], [2.770145, -0.66305, 10.089721], [7.758471, 5.994972, 10.089721], [4.453998, 1.481841, 10.089721], [5.827316, 5.721552, 8.15143], [8.048593, 4.032053, 8.099068], [4.726664, -0.360664, 8.095873], [6.905826, -2.084013, 8.110415], [3.551033, 7.345284, 8.100106], [7.701838, 6.013571, 6.191024], [4.434361, 1.528934, 5.960152], [3.918888, 5.369226, 6.203082], [6.145716, 3.807259, 6.198072], [2.719852, -0.725237, 6.1931], [4.157756, 3.469985, 10.089721]]}}], "run_times": ["r²SCAN equation of state in the DFT code (1 atoms): 6 s on 16 vCPUs (AMD EPYC).", "vibrations with the learned potential PET-OMat (108 atoms): 68 s on 16 vCPUs (Intel Xeon).", "search for sites, and vibrations, with the learned potential PET-OMat, 4 runs (88 to 108 atoms): 159 to 475 s each on 16 vCPUs (AMD EPYC).", "r²SCAN relaxation, 14 runs (88 to 109 atoms): 31 to 849 s each on 16 vCPUs (AMD EPYC, Intel Xeon).", "search for the boundary's structure with the learned potential PET-OMat, 3 runs (88 to 100 atoms): 54 to 67 s each on 16 vCPUs (AMD EPYC, Intel Xeon)."]}